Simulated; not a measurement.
{"material": "H in Rh at 750 K", "family": "solutes at the grain boundaries of liners, plugs and other chip metals", "design": {"metal": "Rh", "solute": "H", "kelvin": 750}, "subject": "A solute's segregation to high-angle grain boundaries of a metal", "method": "The DFT code: r²SCAN with PAW at 420 eV and Gaussian smearing of 0.2 eV, extrapolated to none, with spin where the host is Co, and a starting spin on solutes that may keep one. One solute lies in a crystal of 96 to 128 atoms, or at one of three high-angle boundaries in a periodic bicrystal of 80 to 112. The learned potential PET-OMat (or PET-MAD, for Ti, and for O and F in Co, Mo and W) picks up to four sites at each, and DFT relaxes them. The boundaries' widths, the harmonic vibrations and the thermal expansion come from such a potential. White and Coghlan's isotherm combines the sites. Each energy is corrected, from DFT's stress, for the strain that the cell would release if the grain could swell or the boundary widen. The boundary's stiffness is the potential's.", "check_against_measurements": {"summary": "No usable free energy of one solute was found measured in any of these metals, so the checks are on others. On fourteen pairs in Cu, Ni, Al, Pt and Nb, the change between two solutes was 0.28 eV off, against 0.46 for predicting no change, and on ten in Fe it was 0.55 against 0.35, mostly since P and S were 1.1 and 0.7 eV too strong, with nearly every large change in the right direction. The measured values were about 0.6 of ours, so the error grows with the strength. Four pairs in hcp metals were checked, which is too few for a verdict. Ca and Y in Mg (−0.37 and −0.25 eV) were near the −0.32 and −0.27 that we derived from single boundaries' profiles (Mouhib 2024, whose own value from the peak is about −0.16, and Robson 2016). Co and Cr in Zr were too strong by 1.2 and 0.5 eV, against tracer diffusion's −0.07 and 0 (Corvalán Moya 2007), and the cause is unchecked. In an as-grown Ru film, which needn't be at equilibrium, one impurity that segregates in our calculation wasn't enriched at the boundaries (Wang and co-workers). Nothing checks the deepest site or the added volume, and the clean boundaries' energies, which the reports print, failed a check against hot metals, by threefold in W and Mo.", "properties": {"free energy of segregation to the boundaries": {"bar": "unchecked", "least_change_taken_as_resolved": "0.7 eV"}}, "failed": {"a clean boundary's energy": "an error in a change of 0.60 in the logarithm, against a bar of 0.30 and 0.50 for predicting no change"}}, "limits": "Three ordered boundaries stand for a polycrystal's. The sites fill independently, so solutes neither attract nor repel one another, beyond their own images 5 to 10 Å away. Whether the solute would dissolve or precipitate isn't tested. A site is set aside if the boundary rebuilds around it and stays so without the solute. In the small cell one grain can slide about 1 Å towards a solute. Such sites are kept, and their number is rough. A solute with no preference comes out near −0.05 eV, since the sites that are counted can make several monolayers. The boundaries in Ti, hcp Co and Au include twins or other boundaries of low energy, since some that are more general rebuild in the potential. r²SCAN in the DFT code gives hcp Co a fault of −75 mJ/m², against a measured 27 (Korner 1983), and magnetises Pd, which is held nonmagnetic here. The causes are unchecked. A solute with spin starts from one state in each cell, and no lower one is sought. In test cells of non-magnetic metals, of which only Cu's had a grain boundary, other starts lowered none by more than 0.13 eV, except Co in Au (0.7 eV). At the twist boundaries of Ti and hcp Co, the k-mesh lacks some of the cell's symmetry along its long axis, which the DFT code may warn of. The effect wasn't measured.", "values": [{"property": "volume that one dissolved atom adds", "value": 2.474, "unit": "Å³"}, {"property": "free energy of segregation to the boundaries", "value": -0.39, "unit": "eV"}, {"property": "segregation energy at the deepest site that was calculated", "value": -0.447, "unit": "eV"}], "free_energy_of_segregation_eV_by_kelvin": {"400": -0.365, "500": -0.372, "600": -0.379, "700": -0.386, "800": -0.394, "900": -0.403}, "report": "Rh is fcc here, with a = 3.800 Å and a bulk modulus of 282 GPa.\nIn the grain, H (interstitial, 6 neighbours at 1.94 Å and the next at 3.30) changes the volume by +2.47 Å³, or +18% of one Rh atom's. The learned potential PET-OMat relaxed that cell, and r²SCAN's forces on it were too small to ask for a further step.\nAnother site there (interstitial, 4 neighbours at 1.74 Å and the next at 3.16) is 0.24 eV higher.\nThe energy to move one H from the grain to each site, without vibrations, so that a negative one attracts it. The learned potential PET-OMat picked and first relaxed these sites, and r²SCAN in the DFT code relaxed them further wherever its forces asked for that. A site's number names a place in that clean boundary, and is the same for every solute in this metal. Its count can take in other sites that are nearly alike.\n  Σ5(210) tilt, clean 1.48 J/m² at 0 K:\n    -0.45 eV, counted as 6.2 sites/nm² (interstitial, 4 neighbours at 1.86–2.01 Å and the next at 2.55)\n    -0.25 eV, counted as 6.2 sites/nm² (interstitial, 5 neighbours at 1.82–2.09 Å and the next at 2.78)\n    -0.20 eV, counted as 12.4 sites/nm² (interstitial, 6 neighbours at 1.79–2.31 Å and the next at 3.08)\n  Σ9(221) tilt, clean 1.19 J/m² at 0 K:\n    -0.33 eV, counted as 9.2 sites/nm² (interstitial, with like sites only 2.69 Å apart, 5 neighbours at 1.86–2.14 Å and the next at 2.91)\n    -0.23 eV, counted as 9.2 sites/nm² (interstitial, with like sites only 2.69 Å apart, 5 neighbours at 1.82–2.25 Å and the next at 2.86)\n    -0.01 eV, counted as 9.2 sites/nm² (interstitial, with like sites only 2.69 Å apart, 6 neighbours at 1.91–1.98 Å and the next at 3.29)\n  Σ5(100) twist, clean 1.22 J/m² at 0 K:\n    -0.29 eV, counted as 5.5 sites/nm² (interstitial, 4 neighbours at 1.82–1.83 Å and the next at 3.12)\n    -0.26 eV, counted as 11.1 sites/nm² (interstitial, with like sites only 2.18 Å apart, 4 neighbours at 1.78–2.03 Å and the next at 2.46)\n    -0.15 eV, counted as 5.5 sites/nm² (interstitial, 6 neighbours at 1.77–2.25 Å and the next at 3.34)\nTo the three boundaries together, at 750 K and a quarter of a monolayer, the free energy of segregation is -0.39 eV. It would be -0.31 without the vibrations and thermal expansion, which are the learned potential's, on the structures that it relaxed.", "cells": [{"cell": "clean grain", "k_mesh": [6, 6, 6], "energy_eV": -692849.3279165209, "stress_GPa": [[-0.2297, 0.0, -0.0], [0.0, -0.2297, 0.0], [-0.0, 0.0, -0.2297]], "total_site_moment_bohr_magnetons": 0.0, "start_made_by": "the ideal lattice", "start_angstrom": {"symbols": ["Rh", "Rh", "Rh", "Rh", "Rh", "Rh", "Rh", "Rh", "Rh", "Rh", "Rh", "Rh", "Rh", "Rh", "Rh", "Rh", "Rh", "Rh", "Rh", "Rh", "Rh", "Rh", "Rh", "Rh", "Rh", "Rh", "Rh", "Rh", "Rh", "Rh", "Rh", "Rh", "Rh", "Rh", "Rh", "Rh", "Rh", "Rh", "Rh", "Rh", "Rh", "Rh", "Rh", "Rh", "Rh", "Rh", "Rh", "Rh", "Rh", "Rh", "Rh", "Rh", "Rh", "Rh", "Rh", "Rh", "Rh", "Rh", "Rh", "Rh", "Rh", "Rh", "Rh", "Rh", "Rh", "Rh", "Rh", "Rh", "Rh", "Rh", "Rh", "Rh", "Rh", "Rh", "Rh", "Rh", "Rh", "Rh", "Rh", "Rh", "Rh", "Rh", "Rh", "Rh", "Rh", "Rh", "Rh", "Rh", "Rh", "Rh", "Rh", "Rh", "Rh", "Rh", "Rh", "Rh", "Rh", "Rh", "Rh", "Rh", "Rh", "Rh", "Rh", "Rh", "Rh", "Rh", "Rh", "Rh"], "cell": [[11.3991, 0.0, 0.0], [0.0, 11.3991, 0.0], [0.0, 0.0, 11.3991]], "positions": [[0.0, 0.0, 0.0], [0.0, 1.89985, 1.89985], [1.89985, 0.0, 1.89985], [1.89985, 1.89985, 0.0], [0.0, 0.0, 3.7997], [0.0, 1.89985, 5.69955], [1.89985, 0.0, 5.69955], [1.89985, 1.89985, 3.7997], [0.0, 0.0, 7.5994], [0.0, 1.89985, 9.49925], [1.89985, 0.0, 9.49925], [1.89985, 1.89985, 7.5994], [0.0, 3.7997, 0.0], [0.0, 5.69955, 1.89985], [1.89985, 3.7997, 1.89985], [1.89985, 5.69955, 0.0], [0.0, 3.7997, 3.7997], [0.0, 5.69955, 5.69955], [1.89985, 3.7997, 5.69955], [1.89985, 5.69955, 3.7997], [0.0, 3.7997, 7.5994], [0.0, 5.69955, 9.49925], [1.89985, 3.7997, 9.49925], [1.89985, 5.69955, 7.5994], [0.0, 7.5994, 0.0], [0.0, 9.49925, 1.89985], [1.89985, 7.5994, 1.89985], [1.89985, 9.49925, 0.0], [0.0, 7.5994, 3.7997], [0.0, 9.49925, 5.69955], [1.89985, 7.5994, 5.69955], [1.89985, 9.49925, 3.7997], [0.0, 7.5994, 7.5994], [0.0, 9.49925, 9.49925], [1.89985, 7.5994, 9.49925], [1.89985, 9.49925, 7.5994], [3.7997, 0.0, 0.0], [3.7997, 1.89985, 1.89985], [5.69955, 0.0, 1.89985], [5.69955, 1.89985, 0.0], [3.7997, 0.0, 3.7997], [3.7997, 1.89985, 5.69955], [5.69955, 0.0, 5.69955], [5.69955, 1.89985, 3.7997], [3.7997, 0.0, 7.5994], [3.7997, 1.89985, 9.49925], [5.69955, 0.0, 9.49925], [5.69955, 1.89985, 7.5994], [3.7997, 3.7997, 0.0], [3.7997, 5.69955, 1.89985], [5.69955, 3.7997, 1.89985], [5.69955, 5.69955, 0.0], [3.7997, 3.7997, 3.7997], [3.7997, 5.69955, 5.69955], [5.69955, 3.7997, 5.69955], [5.69955, 5.69955, 3.7997], [3.7997, 3.7997, 7.5994], [3.7997, 5.69955, 9.49925], [5.69955, 3.7997, 9.49925], [5.69955, 5.69955, 7.5994], [3.7997, 7.5994, 0.0], [3.7997, 9.49925, 1.89985], [5.69955, 7.5994, 1.89985], [5.69955, 9.49925, 0.0], [3.7997, 7.5994, 3.7997], [3.7997, 9.49925, 5.69955], [5.69955, 7.5994, 5.69955], [5.69955, 9.49925, 3.7997], [3.7997, 7.5994, 7.5994], [3.7997, 9.49925, 9.49925], [5.69955, 7.5994, 9.49925], [5.69955, 9.49925, 7.5994], [7.5994, 0.0, 0.0], [7.5994, 1.89985, 1.89985], [9.49925, 0.0, 1.89985], [9.49925, 1.89985, 0.0], [7.5994, 0.0, 3.7997], [7.5994, 1.89985, 5.69955], [9.49925, 0.0, 5.69955], [9.49925, 1.89985, 3.7997], [7.5994, 0.0, 7.5994], [7.5994, 1.89985, 9.49925], [9.49925, 0.0, 9.49925], [9.49925, 1.89985, 7.5994], [7.5994, 3.7997, 0.0], [7.5994, 5.69955, 1.89985], [9.49925, 3.7997, 1.89985], [9.49925, 5.69955, 0.0], [7.5994, 3.7997, 3.7997], [7.5994, 5.69955, 5.69955], [9.49925, 3.7997, 5.69955], [9.49925, 5.69955, 3.7997], [7.5994, 3.7997, 7.5994], [7.5994, 5.69955, 9.49925], [9.49925, 3.7997, 9.49925], [9.49925, 5.69955, 7.5994], [7.5994, 7.5994, 0.0], [7.5994, 9.49925, 1.89985], [9.49925, 7.5994, 1.89985], [9.49925, 9.49925, 0.0], [7.5994, 7.5994, 3.7997], [7.5994, 9.49925, 5.69955], [9.49925, 7.5994, 5.69955], [9.49925, 9.49925, 3.7997], [7.5994, 7.5994, 7.5994], [7.5994, 9.49925, 9.49925], [9.49925, 7.5994, 9.49925], [9.49925, 9.49925, 7.5994]]}, "relaxed_by_dft_angstrom": {"symbols": ["Rh", "Rh", "Rh", "Rh", "Rh", "Rh", "Rh", "Rh", "Rh", "Rh", "Rh", "Rh", "Rh", "Rh", "Rh", "Rh", "Rh", "Rh", "Rh", "Rh", "Rh", "Rh", "Rh", "Rh", "Rh", "Rh", "Rh", "Rh", "Rh", "Rh", "Rh", "Rh", "Rh", "Rh", "Rh", "Rh", "Rh", "Rh", "Rh", "Rh", "Rh", "Rh", "Rh", "Rh", "Rh", "Rh", "Rh", "Rh", "Rh", "Rh", "Rh", "Rh", "Rh", "Rh", "Rh", "Rh", "Rh", "Rh", "Rh", "Rh", "Rh", "Rh", "Rh", "Rh", "Rh", "Rh", "Rh", "Rh", "Rh", "Rh", "Rh", "Rh", "Rh", "Rh", "Rh", "Rh", "Rh", "Rh", "Rh", "Rh", "Rh", "Rh", "Rh", "Rh", "Rh", "Rh", "Rh", "Rh", "Rh", "Rh", "Rh", "Rh", "Rh", "Rh", "Rh", "Rh", "Rh", "Rh", "Rh", "Rh", "Rh", "Rh", "Rh", "Rh", "Rh", "Rh", "Rh", "Rh"], "cell": [[11.3991, 0.0, 0.0], [0.0, 11.3991, 0.0], [0.0, 0.0, 11.3991]], "positions": [[-0.0, -0.0, -0.0], [-0.0, 1.89985, 1.89985], [1.89985, -0.0, 1.89985], [1.89985, 1.89985, -0.0], [-0.0, -0.0, 3.7997], [-0.0, 1.89985, 5.69955], [1.89985, -0.0, 5.69955], [1.89985, 1.89985, 3.7997], [-0.0, -0.0, 7.5994], [-0.0, 1.89985, 9.49925], [1.89985, -0.0, 9.49925], [1.89985, 1.89985, 7.5994], [-0.0, 3.7997, -0.0], [-0.0, 5.69955, 1.89985], [1.89985, 3.7997, 1.89985], [1.89985, 5.69955, -0.0], [-0.0, 3.7997, 3.7997], [-0.0, 5.69955, 5.69955], [1.89985, 3.7997, 5.69955], [1.89985, 5.69955, 3.7997], [-0.0, 3.7997, 7.5994], [-0.0, 5.69955, 9.49925], [1.89985, 3.7997, 9.49925], [1.89985, 5.69955, 7.5994], [-0.0, 7.5994, -0.0], [-0.0, 9.49925, 1.89985], [1.89985, 7.5994, 1.89985], [1.89985, 9.49925, -0.0], [-0.0, 7.5994, 3.7997], [-0.0, 9.49925, 5.69955], [1.89985, 7.5994, 5.69955], [1.89985, 9.49925, 3.7997], [-0.0, 7.5994, 7.5994], [-0.0, 9.49925, 9.49925], [1.89985, 7.5994, 9.49925], [1.89985, 9.49925, 7.5994], [3.7997, -0.0, -0.0], [3.7997, 1.89985, 1.89985], [5.69955, -0.0, 1.89985], [5.69955, 1.89985, -0.0], [3.7997, -0.0, 3.7997], [3.7997, 1.89985, 5.69955], [5.69955, -0.0, 5.69955], [5.69955, 1.89985, 3.7997], [3.7997, -0.0, 7.5994], [3.7997, 1.89985, 9.49925], [5.69955, -0.0, 9.49925], [5.69955, 1.89985, 7.5994], [3.7997, 3.7997, -0.0], [3.7997, 5.69955, 1.89985], [5.69955, 3.7997, 1.89985], [5.69955, 5.69955, -0.0], [3.7997, 3.7997, 3.7997], [3.7997, 5.69955, 5.69955], [5.69955, 3.7997, 5.69955], [5.69955, 5.69955, 3.7997], [3.7997, 3.7997, 7.5994], [3.7997, 5.69955, 9.49925], [5.69955, 3.7997, 9.49925], [5.69955, 5.69955, 7.5994], [3.7997, 7.5994, -0.0], [3.7997, 9.49925, 1.89985], [5.69955, 7.5994, 1.89985], [5.69955, 9.49925, -0.0], [3.7997, 7.5994, 3.7997], [3.7997, 9.49925, 5.69955], [5.69955, 7.5994, 5.69955], [5.69955, 9.49925, 3.7997], [3.7997, 7.5994, 7.5994], [3.7997, 9.49925, 9.49925], [5.69955, 7.5994, 9.49925], [5.69955, 9.49925, 7.5994], [7.5994, -0.0, -0.0], [7.5994, 1.89985, 1.89985], [9.49925, -0.0, 1.89985], [9.49925, 1.89985, -0.0], [7.5994, -0.0, 3.7997], [7.5994, 1.89985, 5.69955], [9.49925, -0.0, 5.69955], [9.49925, 1.89985, 3.7997], [7.5994, -0.0, 7.5994], [7.5994, 1.89985, 9.49925], [9.49925, -0.0, 9.49925], [9.49925, 1.89985, 7.5994], [7.5994, 3.7997, -0.0], [7.5994, 5.69955, 1.89985], [9.49925, 3.7997, 1.89985], [9.49925, 5.69955, -0.0], [7.5994, 3.7997, 3.7997], [7.5994, 5.69955, 5.69955], [9.49925, 3.7997, 5.69955], [9.49925, 5.69955, 3.7997], [7.5994, 3.7997, 7.5994], [7.5994, 5.69955, 9.49925], [9.49925, 3.7997, 9.49925], [9.49925, 5.69955, 7.5994], [7.5994, 7.5994, -0.0], [7.5994, 9.49925, 1.89985], [9.49925, 7.5994, 1.89985], [9.49925, 9.49925, -0.0], [7.5994, 7.5994, 3.7997], [7.5994, 9.49925, 5.69955], [9.49925, 7.5994, 5.69955], [9.49925, 9.49925, 3.7997], [7.5994, 7.5994, 7.5994], [7.5994, 9.49925, 9.49925], [9.49925, 7.5994, 9.49925], [9.49925, 9.49925, 7.5994]]}}, {"cell": "grain with one H", "site": "interstitial, 6 neighbours at 1.94 Å and the next at 3.30", "energy_from_the_grain_eV": 0.0, "k_mesh": [6, 6, 6], "energy_eV": -692865.0002506252, "stress_GPa": [[-0.7009, -0.0, -0.0], [-0.0, -0.7009, -0.0], [-0.0, -0.0, -0.7009]], "total_site_moment_bohr_magnetons": 0.0, "start_made_by": "relaxation in the learned potential PET-OMat", "start_angstrom": {"symbols": ["Rh", "Rh", "Rh", "Rh", "Rh", "Rh", "Rh", "Rh", "Rh", "Rh", "Rh", "Rh", "Rh", "Rh", "Rh", "Rh", "Rh", "Rh", "Rh", "Rh", "Rh", "Rh", "Rh", "Rh", "Rh", "Rh", "Rh", "Rh", "Rh", "Rh", "Rh", "Rh", "Rh", "Rh", "Rh", "Rh", "Rh", "Rh", "Rh", "Rh", "Rh", "Rh", "Rh", "Rh", "Rh", "Rh", "Rh", "Rh", "Rh", "Rh", "Rh", "Rh", "Rh", "Rh", "Rh", "Rh", "Rh", "Rh", "Rh", "Rh", "Rh", "Rh", "Rh", "Rh", "Rh", "Rh", "Rh", "Rh", "Rh", "Rh", "Rh", "Rh", "Rh", "Rh", "Rh", "Rh", "Rh", "Rh", "Rh", "Rh", "Rh", "Rh", "Rh", "Rh", "Rh", "Rh", "Rh", "Rh", "Rh", "Rh", "Rh", "Rh", "Rh", "Rh", "Rh", "Rh", "Rh", "Rh", "Rh", "Rh", "Rh", "Rh", "Rh", "Rh", "Rh", "Rh", "Rh", "Rh", "H"], "cell": [[11.3991, 0.0, 0.0], [0.0, 11.3991, 0.0], [0.0, 0.0, 11.3991]], "positions": [[-0.038261, 0.002831, 0.005463], [-0.006884, 1.910924, 1.913556], [1.901209, 0.002831, 1.944933], [1.901209, 1.942301, 0.005463], [-0.002365, 0.002831, 3.807883], [0.000145, 1.903895, 5.705013], [1.901209, 0.002831, 5.705013], [1.901209, 1.906405, 3.807883], [-0.002365, 0.002831, 7.602143], [-0.006884, 1.910924, 9.49647], [1.901209, 0.002831, 9.465093], [1.901209, 1.906405, 7.602143], [-0.002365, 3.805251, 0.005463], [0.000145, 5.702381, 1.906527], [1.901209, 3.805251, 1.909037], [1.901209, 5.702381, 0.005463], [0.000933, 3.804384, 3.807016], [0.001386, 5.702381, 5.705013], [1.901209, 3.802899, 5.705013], [1.901209, 5.702381, 3.805531], [0.000933, 3.804384, 7.60301], [0.000145, 5.702381, 9.503499], [1.901209, 3.805251, 9.500989], [1.901209, 5.702381, 7.604495], [-0.002365, 7.599511, 0.005463], [-0.006884, 9.493838, 1.913556], [1.901209, 7.599511, 1.909037], [1.901209, 9.462461, 0.005463], [0.000933, 7.600378, 3.807016], [0.000145, 9.500867, 5.705013], [1.901209, 7.601863, 5.705013], [1.901209, 9.498357, 3.807883], [0.000933, 7.600378, 7.60301], [-0.006884, 9.493838, 9.49647], [1.901209, 7.599511, 9.500989], [1.901209, 9.498357, 7.602143], [3.840679, 0.002831, 0.005463], [3.809302, 1.910924, 1.913556], [5.703629, 0.002831, 1.909037], [5.703629, 1.906405, 0.005463], [3.804783, 0.002831, 3.807883], [3.802273, 1.903895, 5.705013], [5.701277, 0.002831, 5.705013], [5.702762, 1.903107, 3.807016], [3.804783, 0.002831, 7.602143], [3.809302, 1.910924, 9.49647], [5.703629, 0.002831, 9.500989], [5.702762, 1.903107, 7.60301], [3.804783, 3.805251, 0.005463], [3.802273, 5.702381, 1.906527], [5.702762, 3.804384, 1.905739], [5.701277, 5.702381, 0.005463], [3.801485, 3.804384, 3.807016], [3.801033, 5.702381, 5.705013], [5.70154, 3.803162, 5.705013], [5.70154, 5.702381, 3.805794], [3.801485, 3.804384, 7.60301], [3.802273, 5.702381, 9.503499], [5.702762, 3.804384, 9.504287], [5.70154, 5.702381, 7.604232], [3.804783, 7.599511, 0.005463], [3.809302, 9.493838, 1.913556], [5.702762, 7.600378, 1.905739], [5.703629, 9.498357, 0.005463], [3.801485, 7.600378, 3.807016], [3.802273, 9.500867, 5.705013], [5.70154, 7.601601, 5.705013], [5.702762, 9.501655, 3.807016], [3.801485, 7.600378, 7.60301], [3.809302, 9.493838, 9.49647], [5.702762, 7.600378, 9.504287], [5.702762, 9.501655, 7.60301], [7.600759, 0.002831, 0.005463], [7.600759, 1.903895, 1.906527], [9.497889, 0.002831, 1.909037], [9.497889, 1.906405, 0.005463], [7.600759, 0.002831, 3.805531], [7.600759, 1.902655, 5.705013], [9.500241, 0.002831, 5.705013], [9.498756, 1.903107, 3.807016], [7.600759, 0.002831, 7.604495], [7.600759, 1.903895, 9.503499], [9.497889, 0.002831, 9.500989], [9.498756, 1.903107, 7.60301], [7.600759, 3.802899, 0.005463], [7.600759, 5.702381, 1.905287], [9.498756, 3.804384, 1.905739], [9.500241, 5.702381, 0.005463], [7.600759, 3.803162, 3.805794], [7.600759, 5.702381, 5.705013], [9.499979, 3.803162, 5.705013], [9.499979, 5.702381, 3.805794], [7.600759, 3.803162, 7.604232], [7.600759, 5.702381, 9.504739], [9.498756, 3.804384, 9.504287], [9.499979, 5.702381, 7.604232], [7.600759, 7.601863, 0.005463], [7.600759, 9.500867, 1.906527], [9.498756, 7.600378, 1.905739], [9.497889, 9.498357, 0.005463], [7.600759, 7.601601, 3.805794], [7.600759, 9.502108, 5.705013], [9.499979, 7.601601, 5.705013], [9.498756, 9.501655, 3.807016], [7.600759, 7.601601, 7.604232], [7.600759, 9.500867, 9.503499], [9.498756, 7.600378, 9.504287], [9.498756, 9.501655, 7.60301], [1.901209, 0.002831, 0.005463]]}, "relaxed_by_dft_angstrom": {"symbols": ["Rh", "Rh", "Rh", "Rh", "Rh", "Rh", "Rh", "Rh", "Rh", "Rh", "Rh", "Rh", "Rh", "Rh", "Rh", "Rh", "Rh", "Rh", "Rh", "Rh", "Rh", "Rh", "Rh", "Rh", "Rh", "Rh", "Rh", "Rh", "Rh", "Rh", "Rh", "Rh", "Rh", "Rh", "Rh", "Rh", "Rh", "Rh", "Rh", "Rh", "Rh", "Rh", "Rh", "Rh", "Rh", "Rh", "Rh", "Rh", "Rh", "Rh", "Rh", "Rh", "Rh", "Rh", "Rh", "Rh", "Rh", "Rh", "Rh", "Rh", "Rh", "Rh", "Rh", "Rh", "Rh", "Rh", "Rh", "Rh", "Rh", "Rh", "Rh", "Rh", "Rh", "Rh", "Rh", "Rh", "Rh", "Rh", "Rh", "Rh", "Rh", "Rh", "Rh", "Rh", "Rh", "Rh", "Rh", "Rh", "Rh", "Rh", "Rh", "Rh", "Rh", "Rh", "Rh", "Rh", "Rh", "Rh", "Rh", "Rh", "Rh", "Rh", "Rh", "Rh", "Rh", "Rh", "Rh", "Rh", "H"], "cell": [[11.3991, 0.0, 0.0], [0.0, 11.3991, 0.0], [0.0, 0.0, 11.3991]], "positions": [[-0.038261, 0.002831, 0.005463], [-0.006884, 1.910924, 1.913556], [1.901209, 0.002831, 1.944933], [1.901209, 1.942301, 0.005463], [-0.002365, 0.002831, 3.807883], [0.000145, 1.903895, 5.705013], [1.901209, 0.002831, 5.705013], [1.901209, 1.906405, 3.807883], [-0.002365, 0.002831, 7.602143], [-0.006884, 1.910924, 9.49647], [1.901209, 0.002831, 9.465093], [1.901209, 1.906405, 7.602143], [-0.002365, 3.805251, 0.005463], [0.000145, 5.702381, 1.906527], [1.901209, 3.805251, 1.909037], [1.901209, 5.702381, 0.005463], [0.000933, 3.804384, 3.807016], [0.001385, 5.702381, 5.705013], [1.901209, 3.802899, 5.705013], [1.901209, 5.702381, 3.805531], [0.000933, 3.804384, 7.60301], [0.000145, 5.702381, 9.503499], [1.901209, 3.805251, 9.500989], [1.901209, 5.702381, 7.604495], [-0.002365, 7.599511, 0.005463], [-0.006884, 9.493838, 1.913556], [1.901209, 7.599511, 1.909037], [1.901209, 9.462461, 0.005463], [0.000933, 7.600378, 3.807016], [0.000145, 9.500867, 5.705013], [1.901209, 7.601863, 5.705013], [1.901209, 9.498357, 3.807883], [0.000933, 7.600378, 7.60301], [-0.006884, 9.493838, 9.49647], [1.901209, 7.599511, 9.500989], [1.901209, 9.498357, 7.602143], [3.840679, 0.002831, 0.005463], [3.809302, 1.910924, 1.913556], [5.703629, 0.002831, 1.909037], [5.703629, 1.906405, 0.005463], [3.804783, 0.002831, 3.807883], [3.802273, 1.903895, 5.705013], [5.701277, 0.002831, 5.705013], [5.702762, 1.903107, 3.807016], [3.804783, 0.002831, 7.602143], [3.809302, 1.910924, 9.49647], [5.703629, 0.002831, 9.500989], [5.702762, 1.903107, 7.60301], [3.804783, 3.805251, 0.005463], [3.802273, 5.702381, 1.906527], [5.702762, 3.804384, 1.905739], [5.701277, 5.702381, 0.005463], [3.801485, 3.804384, 3.807016], [3.801033, 5.702381, 5.705013], [5.70154, 3.803162, 5.705013], [5.70154, 5.702381, 3.805794], [3.801485, 3.804384, 7.60301], [3.802273, 5.702381, 9.503499], [5.702762, 3.804384, 9.504287], [5.70154, 5.702381, 7.604232], [3.804783, 7.599511, 0.005463], [3.809302, 9.493838, 1.913556], [5.702762, 7.600378, 1.905739], [5.703629, 9.498357, 0.005463], [3.801485, 7.600378, 3.807016], [3.802273, 9.500867, 5.705013], [5.70154, 7.6016, 5.705013], [5.702762, 9.501655, 3.807016], [3.801485, 7.600378, 7.60301], [3.809302, 9.493838, 9.49647], [5.702762, 7.600378, 9.504287], [5.702762, 9.501655, 7.60301], [7.600759, 0.002831, 0.005463], [7.600759, 1.903895, 1.906527], [9.497889, 0.002831, 1.909037], [9.497889, 1.906405, 0.005463], [7.600759, 0.002831, 3.805531], [7.600759, 1.902655, 5.705013], [9.500241, 0.002831, 5.705013], [9.498756, 1.903107, 3.807016], [7.600759, 0.002831, 7.604495], [7.600759, 1.903895, 9.503499], [9.497889, 0.002831, 9.500989], [9.498756, 1.903107, 7.60301], [7.600759, 3.802899, 0.005463], [7.600759, 5.702381, 1.905287], [9.498756, 3.804384, 1.905739], [9.500241, 5.702381, 0.005463], [7.600759, 3.803162, 3.805794], [7.600759, 5.702381, 5.705013], [9.499978, 3.803162, 5.705013], [9.499978, 5.702381, 3.805794], [7.600759, 3.803162, 7.604232], [7.600759, 5.702381, 9.504739], [9.498756, 3.804384, 9.504287], [9.499978, 5.702381, 7.604232], [7.600759, 7.601863, 0.005463], [7.600759, 9.500867, 1.906527], [9.498756, 7.600378, 1.905739], [9.497889, 9.498357, 0.005463], [7.600759, 7.6016, 3.805794], [7.600759, 9.502107, 5.705013], [9.499978, 7.6016, 5.705013], [9.498756, 9.501655, 3.807016], [7.600759, 7.6016, 7.604232], [7.600759, 9.500867, 9.503499], [9.498756, 7.600378, 9.504287], [9.498756, 9.501655, 7.60301], [1.901209, 0.002831, 0.005463]]}}, {"cell": "grain with one H", "site": "interstitial, 4 neighbours at 1.74 Å and the next at 3.16", "energy_from_the_grain_eV": 0.237, "k_mesh": [6, 6, 6], "energy_eV": -692864.758356696, "stress_GPa": [[-0.9339, -0.0, -0.0], [-0.0, -0.9339, 0.0], [-0.0, 0.0, -0.9339]], "total_site_moment_bohr_magnetons": 0.0, "start_made_by": "relaxation in the learned potential PET-OMat", "start_angstrom": {"symbols": ["Rh", "Rh", "Rh", "Rh", "Rh", "Rh", "Rh", "Rh", "Rh", "Rh", "Rh", "Rh", "Rh", "Rh", "Rh", "Rh", "Rh", "Rh", "Rh", "Rh", "Rh", "Rh", "Rh", "Rh", "Rh", "Rh", "Rh", "Rh", "Rh", "Rh", "Rh", "Rh", "Rh", "Rh", "Rh", "Rh", "Rh", "Rh", "Rh", "Rh", "Rh", "Rh", "Rh", "Rh", "Rh", "Rh", "Rh", "Rh", "Rh", "Rh", "Rh", "Rh", "Rh", "Rh", "Rh", "Rh", "Rh", "Rh", "Rh", "Rh", "Rh", "Rh", "Rh", "Rh", "Rh", "Rh", "Rh", "Rh", "Rh", "Rh", "Rh", "Rh", "Rh", "Rh", "Rh", "Rh", "Rh", "Rh", "Rh", "Rh", "Rh", "Rh", "Rh", "Rh", "Rh", "Rh", "Rh", "Rh", "Rh", "Rh", "Rh", "Rh", "Rh", "Rh", "Rh", "Rh", "Rh", "Rh", "Rh", "Rh", "Rh", "Rh", "Rh", "Rh", "Rh", "Rh", "Rh", "Rh", "H"], "cell": [[11.3991, 0.0, 0.0], [0.0, 11.3991, 0.0], [0.0, 0.0, 11.3991]], "positions": [[-0.054097, -0.052625, -0.049993], [-0.054097, 1.958137, 1.960769], [1.956665, -0.052625, 1.960769], [1.956665, 1.958137, -0.049993], [-0.003927, -0.002455, 3.812791], [0.001111, 1.902929, 5.705816], [1.901457, 0.002583, 5.705816], [1.906495, 1.907967, 3.812791], [0.001111, 0.002583, 7.60406], [-0.003927, 1.907967, 9.497085], [1.906495, -0.002455, 9.497085], [1.901457, 1.902929, 7.60406], [-0.003927, 3.810159, 0.000177], [0.001111, 5.703184, 1.905561], [1.906495, 3.810159, 1.910599], [1.901457, 5.703184, 0.005215], [0.001556, 3.81438, 3.817012], [0.000917, 5.703248, 5.70588], [1.901828, 3.804231, 5.70681], [1.901828, 5.704178, 3.806863], [0.00074, 3.804231, 7.603066], [0.00074, 5.704178, 9.503013], [1.901012, 3.81438, 9.492864], [1.901651, 5.703248, 7.603996], [0.001111, 7.601428, 0.005215], [-0.003927, 9.494453, 1.910599], [1.901457, 7.601428, 1.905561], [1.906495, 9.494453, 0.000177], [0.00074, 7.600434, 3.806863], [0.00074, 9.500381, 5.70681], [1.901651, 7.601364, 5.70588], [1.901012, 9.490232, 3.817012], [0.000917, 7.601364, 7.603996], [0.001556, 9.490232, 9.492864], [1.901828, 7.600434, 9.503013], [1.901828, 9.500381, 7.603066], [3.808687, -0.002455, 0.000177], [3.808687, 1.907967, 1.910599], [5.701712, 0.002583, 1.905561], [5.701712, 1.902929, 0.005215], [3.812908, 0.003028, 3.817012], [3.802759, 1.9033, 5.70681], [5.701776, 0.002389, 5.70588], [5.702706, 1.9033, 3.806863], [3.802759, 0.002212, 7.603066], [3.812908, 1.902484, 9.492864], [5.702706, 0.002212, 9.503013], [5.701776, 1.903123, 7.603996], [3.812908, 3.81438, 0.00566], [3.802759, 5.704178, 1.905932], [5.702706, 3.804231, 1.905932], [5.701776, 5.703248, 0.005021], [3.802385, 3.803857, 3.806489], [3.801541, 5.702935, 5.705567], [5.701463, 3.803013, 5.705567], [5.701463, 5.702935, 3.805645], [3.80313, 3.804602, 7.601292], [3.80313, 5.705952, 9.502642], [5.70448, 3.804602, 9.502642], [5.701567, 5.703039, 7.604205], [3.802759, 7.600434, 0.004844], [3.812908, 9.490232, 1.905116], [5.701776, 7.601364, 1.905755], [5.702706, 9.500381, 0.004844], [3.80313, 7.59866, 3.807234], [3.80313, 9.50001, 5.708584], [5.701567, 7.601573, 5.705671], [5.70448, 9.50001, 3.807234], [3.801541, 7.601677, 7.604309], [3.802385, 9.500755, 9.503387], [5.701463, 7.601677, 9.504231], [5.701463, 9.501599, 7.604309], [7.599956, 0.002583, 0.005215], [7.599956, 1.902929, 1.905561], [9.492981, -0.002455, 1.910599], [9.492981, 1.907967, 0.000177], [7.598962, 0.002212, 3.806863], [7.599892, 1.903123, 5.70588], [9.498909, 0.002212, 5.70681], [9.48876, 1.902484, 3.817012], [7.599892, 0.002389, 7.603996], [7.598962, 1.9033, 9.503013], [9.48876, 0.003028, 9.492864], [9.498909, 1.9033, 7.603066], [7.598962, 3.804231, 0.004844], [7.599892, 5.703248, 1.905755], [9.48876, 3.81438, 1.905116], [9.498909, 5.704178, 0.004844], [7.597188, 3.804602, 3.807234], [7.600101, 5.703039, 5.705671], [9.498538, 3.804602, 5.708584], [9.498538, 5.705952, 3.807234], [7.600205, 3.803013, 7.604309], [7.600205, 5.702935, 9.504231], [9.499283, 3.803857, 9.503387], [9.500127, 5.702935, 7.604309], [7.599892, 7.601364, 0.005021], [7.598962, 9.500381, 1.905932], [9.498909, 7.600434, 1.905932], [9.48876, 9.490232, 0.00566], [7.600205, 7.601677, 3.805645], [7.600205, 9.501599, 5.705567], [9.500127, 7.601677, 5.705567], [9.499283, 9.500755, 3.806489], [7.600101, 7.601573, 7.604205], [7.597188, 9.50001, 9.502642], [9.498538, 7.59866, 9.502642], [9.498538, 9.50001, 7.601292], [0.951284, 0.952756, 0.955388]]}, "relaxed_by_dft_angstrom": {"symbols": ["Rh", "Rh", "Rh", "Rh", "Rh", "Rh", "Rh", "Rh", "Rh", "Rh", "Rh", "Rh", "Rh", "Rh", "Rh", "Rh", "Rh", "Rh", "Rh", "Rh", "Rh", "Rh", "Rh", "Rh", "Rh", "Rh", "Rh", "Rh", "Rh", "Rh", "Rh", "Rh", "Rh", "Rh", "Rh", "Rh", "Rh", "Rh", "Rh", "Rh", "Rh", "Rh", "Rh", "Rh", "Rh", "Rh", "Rh", "Rh", "Rh", "Rh", "Rh", "Rh", "Rh", "Rh", "Rh", "Rh", "Rh", "Rh", "Rh", "Rh", "Rh", "Rh", "Rh", "Rh", "Rh", "Rh", "Rh", "Rh", "Rh", "Rh", "Rh", "Rh", "Rh", "Rh", "Rh", "Rh", "Rh", "Rh", "Rh", "Rh", "Rh", "Rh", "Rh", "Rh", "Rh", "Rh", "Rh", "Rh", "Rh", "Rh", "Rh", "Rh", "Rh", "Rh", "Rh", "Rh", "Rh", "Rh", "Rh", "Rh", "Rh", "Rh", "Rh", "Rh", "Rh", "Rh", "Rh", "Rh", "H"], "cell": [[11.3991, 0.0, 0.0], [0.0, 11.3991, 0.0], [0.0, 0.0, 11.3991]], "positions": [[-0.054097, -0.052625, -0.049993], [-0.054097, 1.958137, 1.960769], [1.956665, -0.052625, 1.960769], [1.956665, 1.958137, -0.049993], [-0.003927, -0.002455, 3.812791], [0.001111, 1.902929, 5.705816], [1.901457, 0.002583, 5.705816], [1.906495, 1.907967, 3.812791], [0.001111, 0.002583, 7.60406], [-0.003927, 1.907967, 9.497085], [1.906495, -0.002455, 9.497085], [1.901457, 1.902929, 7.60406], [-0.003927, 3.810159, 0.000177], [0.001111, 5.703184, 1.905561], [1.906495, 3.810159, 1.910599], [1.901457, 5.703184, 0.005215], [0.001556, 3.81438, 3.817012], [0.000917, 5.703248, 5.70588], [1.901828, 3.804231, 5.70681], [1.901828, 5.704178, 3.806863], [0.00074, 3.804231, 7.603066], [0.00074, 5.704178, 9.503013], [1.901012, 3.81438, 9.492864], [1.901651, 5.703248, 7.603996], [0.001111, 7.601428, 0.005215], [-0.003927, 9.494453, 1.910599], [1.901457, 7.601428, 1.905561], [1.906495, 9.494453, 0.000177], [0.00074, 7.600434, 3.806863], [0.00074, 9.500381, 5.70681], [1.901651, 7.601364, 5.70588], [1.901012, 9.490232, 3.817012], [0.000917, 7.601364, 7.603996], [0.001556, 9.490232, 9.492864], [1.901828, 7.600434, 9.503013], [1.901828, 9.500381, 7.603066], [3.808687, -0.002455, 0.000177], [3.808687, 1.907967, 1.910599], [5.701712, 0.002583, 1.905561], [5.701712, 1.902929, 0.005215], [3.812908, 0.003028, 3.817012], [3.802759, 1.9033, 5.70681], [5.701776, 0.002389, 5.70588], [5.702706, 1.9033, 3.806863], [3.802759, 0.002212, 7.603066], [3.812908, 1.902484, 9.492864], [5.702706, 0.002212, 9.503013], [5.701776, 1.903123, 7.603996], [3.812908, 3.81438, 0.00566], [3.802759, 5.704178, 1.905932], [5.702706, 3.804231, 1.905932], [5.701776, 5.703248, 0.005021], [3.802385, 3.803857, 3.806489], [3.801541, 5.702935, 5.705567], [5.701463, 3.803013, 5.705567], [5.701463, 5.702935, 3.805645], [3.80313, 3.804602, 7.601292], [3.80313, 5.705952, 9.502642], [5.70448, 3.804602, 9.502642], [5.701567, 5.703039, 7.604205], [3.802759, 7.600434, 0.004844], [3.812908, 9.490232, 1.905116], [5.701776, 7.601364, 1.905755], [5.702706, 9.500381, 0.004844], [3.80313, 7.59866, 3.807234], [3.80313, 9.50001, 5.708584], [5.701567, 7.601573, 5.705671], [5.70448, 9.50001, 3.807234], [3.801541, 7.601677, 7.604309], [3.802385, 9.500755, 9.503387], [5.701463, 7.601677, 9.504231], [5.701463, 9.501599, 7.604309], [7.599956, 0.002583, 0.005215], [7.599956, 1.902929, 1.905561], [9.492981, -0.002455, 1.910599], [9.492981, 1.907967, 0.000177], [7.598962, 0.002212, 3.806863], [7.599892, 1.903123, 5.70588], [9.498909, 0.002212, 5.70681], [9.48876, 1.902484, 3.817012], [7.599892, 0.002389, 7.603996], [7.598962, 1.9033, 9.503013], [9.48876, 0.003028, 9.492864], [9.498909, 1.9033, 7.603066], [7.598962, 3.804231, 0.004844], [7.599892, 5.703248, 1.905755], [9.48876, 3.81438, 1.905116], [9.498909, 5.704178, 0.004844], [7.597188, 3.804602, 3.807234], [7.600101, 5.703039, 5.705671], [9.498538, 3.804602, 5.708584], [9.498538, 5.705952, 3.807234], [7.600205, 3.803013, 7.604309], [7.600205, 5.702935, 9.504231], [9.499283, 3.803857, 9.503387], [9.500127, 5.702935, 7.604309], [7.599892, 7.601364, 0.005021], [7.598962, 9.500381, 1.905932], [9.498909, 7.600434, 1.905932], [9.48876, 9.490232, 0.00566], [7.600205, 7.601677, 3.805645], [7.600205, 9.501599, 5.705567], [9.500127, 7.601677, 5.705567], [9.499283, 9.500755, 3.806489], [7.600101, 7.601573, 7.604205], [7.597188, 9.50001, 9.502642], [9.498538, 7.59866, 9.502642], [9.498538, 9.50001, 7.601292], [0.951284, 0.952756, 0.955388]]}}, {"cell": "clean Σ5(210) tilt boundary", "k_mesh": [4, 4, 2], "energy_eV": -564531.9694971903, "stress_GPa": [[2.7026, -0.0021, 0.0071], [-0.0021, 3.1722, 0.1587], [0.0071, 0.1587, -0.5658]], "total_site_moment_bohr_magnetons": 0.0, "start_made_by": "relaxation in the learned potential PET-OMat", "start_angstrom": {"symbols": ["Rh", "Rh", "Rh", "Rh", "Rh", "Rh", "Rh", "Rh", "Rh", "Rh", "Rh", "Rh", "Rh", "Rh", "Rh", "Rh", "Rh", "Rh", "Rh", "Rh", "Rh", "Rh", "Rh", "Rh", "Rh", "Rh", "Rh", "Rh", "Rh", "Rh", "Rh", "Rh", "Rh", "Rh", "Rh", "Rh", "Rh", "Rh", "Rh", "Rh", "Rh", "Rh", "Rh", "Rh", "Rh", "Rh", "Rh", "Rh", "Rh", "Rh", "Rh", "Rh", "Rh", "Rh", "Rh", "Rh", "Rh", "Rh", "Rh", "Rh", "Rh", "Rh", "Rh", "Rh", "Rh", "Rh", "Rh", "Rh", "Rh", "Rh", "Rh", "Rh", "Rh", "Rh", "Rh", "Rh", "Rh", "Rh", "Rh", "Rh", "Rh", "Rh", "Rh", "Rh", "Rh", "Rh", "Rh", "Rh"], "cell": [[7.5994, 0.0, 0.0], [0.0, 8.496387, -0.0], [1.89985, 0.849639, 19.427952]], "positions": [[7.596911, 0.836506, 15.005157], [1.896369, 2.531126, 16.192965], [7.596736, 4.255372, 16.850908], [7.596202, 1.684321, 17.705224], [1.896916, 3.423591, 18.623136], [9.496201, 0.852896, 19.439225], [1.896686, 1.680757, 0.827361], [3.796801, 3.420027, 1.745274], [3.796267, 0.848975, 2.59959], [1.897233, 2.573221, 3.257532], [1.896242, 8.516035, 4.44534], [1.897138, 2.530826, 13.818688], [3.796963, 4.25387, 13.189652], [7.596602, 1.695828, 12.287103], [1.897002, 3.428411, 11.379844], [1.896753, 0.853775, 10.612865], [7.596351, 2.552174, 9.725249], [1.896849, 4.250572, 8.837632], [1.896601, 1.675936, 8.070653], [3.7964, 3.408519, 7.163394], [7.59604, 0.850477, 6.260846], [1.896464, 2.573521, 5.631809], [1.897361, 5.0847, 15.005157], [3.796219, 6.77932, 16.192965], [1.897186, 8.503566, 16.850908], [1.896652, 5.932514, 17.705224], [3.796766, 7.671784, 18.623136], [3.796651, 5.10109, 19.439225], [3.796536, 5.928951, 0.827361], [5.696651, 7.668221, 1.745274], [5.696117, 5.097169, 2.59959], [3.797083, 6.821415, 3.257532], [3.796092, 4.267841, 4.44534], [3.796988, 6.77902, 13.818688], [5.696813, 8.502064, 13.189652], [1.897052, 5.944022, 12.287103], [3.796852, 7.676605, 11.379844], [3.796603, 5.101969, 10.612865], [1.896801, 6.800368, 9.725249], [3.796699, 8.498766, 8.837632], [3.796451, 5.92413, 8.070653], [5.69625, 7.656713, 7.163394], [1.89649, 5.098671, 6.260846], [3.796314, 6.821715, 5.631809], [3.797211, 0.836506, 15.005157], [5.696069, 2.531126, 16.192965], [3.797036, 4.255372, 16.850908], [3.796502, 1.684321, 17.705224], [5.696616, 3.423591, 18.623136], [5.696501, 0.852896, 19.439225], [5.696386, 1.680757, 0.827361], [7.596501, 3.420027, 1.745274], [7.595967, 0.848975, 2.59959], [5.696933, 2.573221, 3.257532], [5.695942, 8.516035, 4.44534], [5.696838, 2.530826, 13.818688], [7.596663, 4.25387, 13.189652], [3.796902, 1.695828, 12.287103], [5.696702, 3.428411, 11.379844], [5.696453, 0.853775, 10.612865], [3.796651, 2.552174, 9.725249], [5.696549, 4.250572, 8.837632], [5.696301, 1.675936, 8.070653], [7.5961, 3.408519, 7.163394], [3.79634, 0.850477, 6.260846], [5.696164, 2.573521, 5.631809], [5.697061, 5.0847, 15.005157], [7.595919, 6.77932, 16.192965], [5.696886, 8.503566, 16.850908], [5.696352, 5.932514, 17.705224], [7.596466, 7.671784, 18.623136], [7.596351, 5.10109, 19.439225], [7.596236, 5.928951, 0.827361], [1.896951, 7.668221, 1.745274], [1.896417, 5.097169, 2.59959], [7.596783, 6.821415, 3.257532], [7.595792, 4.267841, 4.44534], [7.596688, 6.77902, 13.818688], [1.897113, 8.502064, 13.189652], [5.696752, 5.944022, 12.287103], [7.596552, 7.676605, 11.379844], [7.596303, 5.101969, 10.612865], [5.696501, 6.800368, 9.725249], [7.596399, 8.498766, 8.837632], [7.596151, 5.92413, 8.070653], [1.89655, 7.656713, 7.163394], [5.69619, 5.098671, 6.260846], [7.596014, 6.821715, 5.631809]]}, "relaxed_by_dft_angstrom": {"symbols": ["Rh", "Rh", "Rh", "Rh", "Rh", "Rh", "Rh", "Rh", "Rh", "Rh", "Rh", "Rh", "Rh", "Rh", "Rh", "Rh", "Rh", "Rh", "Rh", "Rh", "Rh", "Rh", "Rh", "Rh", "Rh", "Rh", "Rh", "Rh", "Rh", "Rh", "Rh", "Rh", "Rh", "Rh", "Rh", "Rh", "Rh", "Rh", "Rh", "Rh", "Rh", "Rh", "Rh", "Rh", "Rh", "Rh", "Rh", "Rh", "Rh", "Rh", "Rh", "Rh", "Rh", "Rh", "Rh", "Rh", "Rh", "Rh", "Rh", "Rh", "Rh", "Rh", "Rh", "Rh", "Rh", "Rh", "Rh", "Rh", "Rh", "Rh", "Rh", "Rh", "Rh", "Rh", "Rh", "Rh", "Rh", "Rh", "Rh", "Rh", "Rh", "Rh", "Rh", "Rh", "Rh", "Rh", "Rh", "Rh"], "cell": [[7.5994, 0.0, 0.0], [0.0, 8.496387, 0.0], [1.89985, 0.849639, 19.427952]], "positions": [[7.595962, 0.841296, 15.005958], [1.896758, 2.525566, 16.189626], [7.596158, 4.248913, 16.848943], [7.596286, 1.689015, 17.716174], [1.896842, 3.413995, 18.619415], [9.496201, 0.852897, 19.439225], [1.896761, 1.690352, 0.831082], [3.796716, 3.415333, 1.734323], [3.796845, 0.855435, 2.601555], [1.896845, 2.578782, 3.260871], [1.89719, 8.511245, 4.444539], [1.896626, 2.529513, 13.820144], [3.796508, 4.249525, 13.188499], [7.596105, 1.703137, 12.272318], [1.896562, 3.425291, 11.381947], [1.896592, 0.853884, 10.609467], [7.596351, 2.552174, 9.725249], [1.89701, 4.250464, 8.84103], [1.89704, 1.679057, 8.068551], [3.796898, 3.40121, 7.178179], [7.596494, 0.854823, 6.261998], [1.896976, 2.574835, 5.630353], [1.896412, 5.08949, 15.005958], [3.796608, 6.773759, 16.189626], [1.896608, 8.497106, 16.848943], [1.896736, 5.937208, 17.716174], [3.796692, 7.662189, 18.619415], [3.796651, 5.10109, 19.439225], [3.796611, 5.938546, 0.831082], [5.696566, 7.663527, 1.734323], [5.696695, 5.103628, 2.601555], [3.796695, 6.826975, 3.260871], [3.79704, 4.263051, 4.444539], [3.796476, 6.777706, 13.820144], [5.696358, 8.497718, 13.188499], [1.896555, 5.951331, 12.272318], [3.796412, 7.673484, 11.381947], [3.796442, 5.102077, 10.609467], [1.896801, 6.800367, 9.725249], [3.79686, 8.498657, 8.84103], [3.79689, 5.92725, 8.068551], [5.696748, 7.649404, 7.178179], [1.896944, 5.103017, 6.261998], [3.796826, 6.823028, 5.630353], [3.796262, 0.841296, 15.005958], [5.696458, 2.525566, 16.189626], [3.796458, 4.248913, 16.848943], [3.796586, 1.689015, 17.716174], [5.696542, 3.413995, 18.619415], [5.696501, 0.852897, 19.439225], [5.696461, 1.690352, 0.831082], [7.596416, 3.415333, 1.734323], [7.596545, 0.855435, 2.601555], [5.696545, 2.578782, 3.260871], [5.69689, 8.511245, 4.444539], [5.696326, 2.529513, 13.820144], [7.596208, 4.249525, 13.188499], [3.796405, 1.703137, 12.272318], [5.696262, 3.425291, 11.381947], [5.696292, 0.853884, 10.609467], [3.796651, 2.552174, 9.725249], [5.69671, 4.250464, 8.84103], [5.69674, 1.679057, 8.068551], [7.596598, 3.40121, 7.178179], [3.796794, 0.854823, 6.261998], [5.696676, 2.574835, 5.630353], [5.696112, 5.08949, 15.005958], [7.596308, 6.773759, 16.189626], [5.696308, 8.497106, 16.848943], [5.696436, 5.937208, 17.716174], [7.596392, 7.662189, 18.619415], [7.596351, 5.10109, 19.439225], [7.596311, 5.938546, 0.831082], [1.896866, 7.663527, 1.734323], [1.896995, 5.103628, 2.601555], [7.596395, 6.826975, 3.260871], [7.59674, 4.263051, 4.444539], [7.596176, 6.777706, 13.820144], [1.896658, 8.497718, 13.188499], [5.696255, 5.951331, 12.272318], [7.596112, 7.673484, 11.381947], [7.596142, 5.102077, 10.609467], [5.696501, 6.800367, 9.725249], [7.59656, 8.498657, 8.84103], [7.59659, 5.92725, 8.068551], [1.897048, 7.649404, 7.178179], [5.696644, 5.103017, 6.261998], [7.596526, 6.823028, 5.630353]]}}, {"cell": "Σ5(210) tilt boundary with one H", "site": "interstitial, 4 neighbours at 1.86–2.01 Å and the next at 2.55", "energy_from_the_grain_eV": -0.447, "k_mesh": [4, 4, 2], "energy_eV": -564548.0900906761, "stress_GPa": [[2.4821, -0.0025, 0.007], [-0.0025, 2.8121, 0.1805], [0.007, 0.1805, -1.0056]], "total_site_moment_bohr_magnetons": 0.0, "start_made_by": "relaxation in the learned potential PET-OMat", "start_angstrom": {"symbols": ["Rh", "Rh", "Rh", "Rh", "Rh", "Rh", "Rh", "Rh", "Rh", "Rh", "Rh", "Rh", "Rh", "Rh", "Rh", "Rh", "Rh", "Rh", "Rh", "Rh", "Rh", "Rh", "Rh", "Rh", "Rh", "Rh", "Rh", "Rh", "Rh", "Rh", "Rh", "Rh", "Rh", "Rh", "Rh", "Rh", "Rh", "Rh", "Rh", "Rh", "Rh", "Rh", "Rh", "Rh", "Rh", "Rh", "Rh", "Rh", "Rh", "Rh", "Rh", "Rh", "Rh", "Rh", "Rh", "Rh", "Rh", "Rh", "Rh", "Rh", "Rh", "Rh", "Rh", "Rh", "Rh", "Rh", "Rh", "Rh", "Rh", "Rh", "Rh", "Rh", "Rh", "Rh", "Rh", "Rh", "Rh", "Rh", "Rh", "Rh", "Rh", "Rh", "Rh", "Rh", "Rh", "Rh", "Rh", "Rh", "H"], "cell": [[7.5994, 0.0, 0.0], [0.0, 8.496387, 0.0], [1.89985, 0.849639, 19.427952]], "positions": [[7.584551, 0.821693, 15.012479], [1.89663, 2.538548, 16.195929], [7.593212, 4.242249, 16.863838], [7.596465, 1.688579, 17.734643], [1.896534, 3.410636, 18.633781], [9.496027, 0.853101, 19.460238], [1.896446, 1.686231, 0.842857], [3.79668, 3.41227, 1.743525], [3.796738, 0.85201, 2.612387], [1.897651, 2.577218, 3.267457], [1.895966, 8.498795, 4.451942], [1.895407, 2.522408, 13.822044], [3.797956, 4.226231, 13.187419], [7.594685, 1.685821, 12.266069], [1.894716, 3.40519, 11.380174], [1.894795, 0.837321, 10.600855], [7.59432, 2.5324, 9.725887], [1.895136, 4.231171, 8.842578], [1.895082, 1.660223, 8.066932], [3.796033, 3.382167, 7.181446], [7.59436, 0.8364, 6.266934], [1.89518, 2.555167, 5.634543], [1.894703, 5.069936, 15.010386], [3.805428, 6.760243, 16.195141], [1.896384, 8.483539, 16.871977], [1.896597, 5.928151, 17.722945], [3.793976, 7.658448, 18.629221], [3.796756, 5.097777, 19.449686], [3.796359, 5.934462, 0.8411], [5.696816, 7.659453, 1.745041], [5.696356, 5.100381, 2.611281], [3.796547, 6.824213, 3.267133], [3.795411, 4.251815, 4.449894], [3.802819, 6.744247, 13.823627], [5.694816, 8.474369, 13.179523], [1.895355, 5.924429, 12.276981], [3.792108, 7.653376, 11.385398], [3.795098, 5.081895, 10.611194], [1.894704, 6.779769, 9.727851], [3.79507, 8.478293, 8.844297], [3.794905, 5.907462, 8.071934], [5.695197, 7.629701, 7.181979], [1.895048, 5.084942, 6.267631], [3.794954, 6.802237, 5.634934], [3.804775, 0.823714, 15.012174], [5.696101, 2.516716, 16.196133], [3.798921, 4.242478, 16.864012], [3.796124, 1.688635, 17.734635], [5.69636, 3.407021, 18.629666], [5.696469, 0.848225, 19.452481], [5.696418, 1.686454, 0.843158], [7.59643, 3.412412, 1.746355], [7.596506, 0.852892, 2.619267], [5.695468, 2.577549, 3.26757], [5.694965, 8.498943, 4.451633], [5.694648, 2.501178, 13.822447], [7.591777, 4.225866, 13.187757], [3.795207, 1.685817, 12.266159], [5.694503, 3.402501, 11.384364], [5.694535, 0.831956, 10.609297], [3.794677, 2.532414, 9.72581], [5.694873, 4.231285, 8.844485], [5.694839, 1.65924, 8.071582], [7.594437, 3.382074, 7.181347], [3.795389, 0.836229, 6.266972], [5.694617, 2.553918, 5.634615], [5.69458, 5.065601, 15.012484], [7.585917, 6.759526, 16.195617], [5.695897, 8.491625, 16.87465], [5.696044, 5.930985, 17.73031], [7.598387, 7.658436, 18.629378], [7.596015, 5.097847, 19.449582], [7.596069, 5.934092, 0.840045], [1.896675, 7.659422, 1.744924], [1.897238, 5.100303, 2.611238], [7.59634, 6.822867, 3.267065], [7.5952, 4.25185, 4.449926], [7.586788, 6.743696, 13.823428], [1.895748, 8.46799, 13.173902], [5.694919, 5.928635, 12.271028], [7.596614, 7.653427, 11.385342], [7.593942, 5.081999, 10.611329], [5.694433, 6.780149, 9.727422], [7.594671, 8.478287, 8.844176], [7.594706, 5.907421, 8.071873], [1.89558, 7.629591, 7.18193], [5.695003, 5.084511, 6.267592], [7.594578, 6.802702, 5.634787], [1.88636, 8.766105, 15.016272]]}, "relaxed_by_dft_angstrom": {"symbols": ["Rh", "Rh", "Rh", "Rh", "Rh", "Rh", "Rh", "Rh", "Rh", "Rh", "Rh", "Rh", "Rh", "Rh", "Rh", "Rh", "Rh", "Rh", "Rh", "Rh", "Rh", "Rh", "Rh", "Rh", "Rh", "Rh", "Rh", "Rh", "Rh", "Rh", "Rh", "Rh", "Rh", "Rh", "Rh", "Rh", "Rh", "Rh", "Rh", "Rh", "Rh", "Rh", "Rh", "Rh", "Rh", "Rh", "Rh", "Rh", "Rh", "Rh", "Rh", "Rh", "Rh", "Rh", "Rh", "Rh", "Rh", "Rh", "Rh", "Rh", "Rh", "Rh", "Rh", "Rh", "Rh", "Rh", "Rh", "Rh", "Rh", "Rh", "Rh", "Rh", "Rh", "Rh", "Rh", "Rh", "Rh", "Rh", "Rh", "Rh", "Rh", "Rh", "Rh", "Rh", "Rh", "Rh", "Rh", "Rh", "H"], "cell": [[7.5994, 0.0, 0.0], [0.0, 8.496387, 0.0], [1.89985, 0.849639, 19.427952]], "positions": [[7.58074, 0.833734, 15.012453], [1.896557, 2.542566, 16.197227], [7.593748, 4.239962, 16.861406], [7.595307, 1.686529, 17.734255], [1.896211, 3.408985, 18.634642], [9.495554, 0.850622, 19.456842], [1.895841, 1.685203, 0.843318], [3.79604, 3.412286, 1.743393], [3.796156, 0.850841, 2.611459], [1.89812, 2.57819, 3.268559], [1.896828, 8.498404, 4.4502], [1.895233, 2.53026, 13.824717], [3.797052, 4.227418, 13.18917], [7.594439, 1.685943, 12.268851], [1.895304, 3.404298, 11.37885], [1.895074, 0.836397, 10.605343], [7.594801, 2.532649, 9.725153], [1.895441, 4.23038, 8.841388], [1.895445, 1.659996, 8.066994], [3.796166, 3.383317, 7.179566], [7.594202, 0.834821, 6.265005], [1.89568, 2.553088, 5.634919], [1.895374, 5.079326, 15.009985], [3.807231, 6.756583, 16.196017], [1.896404, 8.486074, 16.874469], [1.896232, 5.928056, 17.722201], [3.793824, 7.657175, 18.628736], [3.795661, 5.096226, 19.449768], [3.796102, 5.932489, 0.841938], [5.696217, 7.66005, 1.745121], [5.696081, 5.099482, 2.611821], [3.796191, 6.824455, 3.267874], [3.79566, 4.252282, 4.449801], [3.805203, 6.745178, 13.825361], [5.694925, 8.474522, 13.184008], [1.895186, 5.92657, 12.279861], [3.792751, 7.652961, 11.385628], [3.794805, 5.081735, 10.611917], [1.895346, 6.780932, 9.728201], [3.795203, 8.478256, 8.843682], [3.795035, 5.906605, 8.072815], [5.695207, 7.630838, 7.180101], [1.895317, 5.08408, 6.266739], [3.795219, 6.800685, 5.635395], [3.809759, 0.834498, 15.012749], [5.695867, 2.513905, 16.200237], [3.797758, 4.240191, 16.861345], [3.796516, 1.686435, 17.734141], [5.69601, 3.408371, 18.629294], [5.696084, 0.846225, 19.450466], [5.696265, 1.685661, 0.843968], [7.596003, 3.412467, 1.747311], [7.595937, 0.852393, 2.62107], [5.694404, 2.577793, 3.268747], [5.695162, 8.498552, 4.449828], [5.694867, 2.504989, 13.820849], [7.592917, 4.227388, 13.189046], [3.795381, 1.685931, 12.268997], [5.694823, 3.404097, 11.383738], [5.694886, 0.831083, 10.612178], [3.795241, 2.532594, 9.725077], [5.695263, 4.230504, 8.843113], [5.69522, 1.658079, 8.073275], [7.594318, 3.38344, 7.179029], [3.796237, 0.834546, 6.265605], [5.694827, 2.552742, 5.635199], [5.695257, 5.056059, 15.011289], [7.584744, 6.756122, 16.196228], [5.695748, 8.48667, 16.866898], [5.695806, 5.92755, 17.732246], [7.597972, 7.657167, 18.628695], [7.596211, 5.096358, 19.44988], [7.595694, 5.933827, 0.8398], [1.896063, 7.660231, 1.744972], [1.896372, 5.099565, 2.611534], [7.596071, 6.82341, 3.26792], [7.595928, 4.251482, 4.448654], [7.58411, 6.745031, 13.825326], [1.895823, 8.472264, 13.173368], [5.694794, 5.927267, 12.270908], [7.596924, 7.652885, 11.385504], [7.594913, 5.08168, 10.611971], [5.695038, 6.779933, 9.726386], [7.595147, 8.478312, 8.843284], [7.595435, 5.906477, 8.072817], [1.895512, 7.631019, 7.179765], [5.695418, 5.083913, 6.264902], [7.594979, 6.801224, 5.635157], [1.8829, 8.76877, 15.011413]]}}, {"cell": "Σ5(210) tilt boundary with one H", "site": "interstitial, 5 neighbours at 1.82–2.09 Å and the next at 2.78", "energy_from_the_grain_eV": -0.248, "k_mesh": [4, 4, 2], "energy_eV": -564547.8913468771, "stress_GPa": [[2.311, -0.002, 0.008], [-0.002, 2.8386, 0.2116], [0.008, 0.2116, -1.0517]], "total_site_moment_bohr_magnetons": 0.0, "start_made_by": "relaxation in the learned potential PET-OMat", "start_angstrom": {"symbols": ["Rh", "Rh", "Rh", "Rh", "Rh", "Rh", "Rh", "Rh", "Rh", "Rh", "Rh", "Rh", "Rh", "Rh", "Rh", "Rh", "Rh", "Rh", "Rh", "Rh", "Rh", "Rh", "Rh", "Rh", "Rh", "Rh", "Rh", "Rh", "Rh", "Rh", "Rh", "Rh", "Rh", "Rh", "Rh", "Rh", "Rh", "Rh", "Rh", "Rh", "Rh", "Rh", "Rh", "Rh", "Rh", "Rh", "Rh", "Rh", "Rh", "Rh", "Rh", "Rh", "Rh", "Rh", "Rh", "Rh", "Rh", "Rh", "Rh", "Rh", "Rh", "Rh", "Rh", "Rh", "Rh", "Rh", "Rh", "Rh", "Rh", "Rh", "Rh", "Rh", "Rh", "Rh", "Rh", "Rh", "Rh", "Rh", "Rh", "Rh", "Rh", "Rh", "Rh", "Rh", "Rh", "Rh", "Rh", "Rh", "H"], "cell": [[7.5994, 0.0, 0.0], [0.0, 8.496387, 0.0], [1.89985, 0.849639, 19.427952]], "positions": [[7.595339, 0.847394, 15.007907], [1.898484, 2.559771, 16.192275], [7.597688, 4.277898, 16.852377], [7.597998, 1.720488, 17.721292], [1.898037, 3.444844, 18.623955], [9.497348, 0.886021, 19.440625], [1.898267, 1.724386, 0.83527], [3.798606, 3.44722, 1.736191], [3.799291, 0.891195, 2.602487], [1.898299, 2.617489, 3.262247], [1.896552, 8.512421, 4.45269], [1.895444, 2.50443, 13.825432], [3.795349, 4.230565, 13.198843], [7.595082, 1.682563, 12.281779], [1.895153, 3.402077, 11.393164], [1.895253, 0.830601, 10.620698], [7.594701, 2.529628, 9.736198], [1.895615, 4.223724, 8.853609], [1.895675, 1.655546, 8.080041], [3.79974, 3.377272, 7.18757], [7.604516, 0.841199, 6.281738], [1.895583, 2.548843, 5.634851], [1.896045, 5.094799, 15.008136], [3.798156, 6.808297, 16.191084], [1.897796, 8.526916, 16.852541], [1.898412, 5.966998, 17.718217], [3.79825, 7.694179, 18.620993], [3.798355, 5.132891, 19.436302], [3.797568, 5.96981, 0.829271], [5.698225, 7.691999, 1.736675], [5.698389, 5.141105, 2.59197], [3.787031, 6.863973, 3.249296], [3.786014, 4.260638, 4.438796], [3.795548, 6.75228, 13.824515], [5.695379, 8.479031, 13.199763], [1.895676, 5.930132, 12.281896], [3.79454, 7.651155, 11.394006], [3.794839, 5.077769, 10.62077], [1.89523, 6.777304, 9.737035], [3.797024, 8.475315, 8.856215], [3.792317, 5.900713, 8.084092], [5.695754, 7.630227, 7.214913], [1.895821, 5.077278, 6.285765], [3.76739, 6.787557, 5.629208], [3.795712, 0.847005, 15.008127], [5.697919, 2.559682, 16.192208], [3.798067, 4.277675, 16.851795], [3.798248, 1.71977, 17.721324], [5.698382, 3.444914, 18.623974], [5.698836, 0.886011, 19.440791], [5.697994, 1.723242, 0.837539], [7.59793, 3.447232, 1.736139], [7.597352, 0.891237, 2.602299], [5.698213, 2.628688, 3.260125], [5.695992, 8.500074, 4.436423], [5.695126, 2.504516, 13.825208], [7.595471, 4.230526, 13.19928], [3.795723, 1.682554, 12.281818], [5.694822, 3.402834, 11.393964], [5.695005, 0.830481, 10.622103], [3.795192, 2.529533, 9.736173], [5.695361, 4.226453, 8.853949], [5.695287, 1.656783, 8.080078], [7.591788, 3.377059, 7.187603], [3.786618, 0.841092, 6.281221], [5.695211, 2.533632, 5.629946], [5.695589, 5.094801, 15.008078], [7.597848, 6.808495, 16.19118], [5.698243, 8.526906, 16.85286], [5.698076, 5.967057, 17.718351], [7.597984, 7.694128, 18.622158], [7.598068, 5.13371, 19.437164], [7.598548, 5.969777, 0.829218], [1.898624, 7.698435, 1.730078], [1.898656, 5.133273, 2.594394], [7.609411, 6.864433, 3.249099], [7.606737, 4.261664, 4.43887], [7.594742, 6.752172, 13.82471], [1.895707, 8.479082, 13.198468], [5.695443, 5.930107, 12.281022], [7.595057, 7.65105, 11.394155], [7.595165, 5.077693, 10.620841], [5.694916, 6.775832, 9.737088], [7.59347, 8.475363, 8.856336], [7.598051, 5.900802, 8.084111], [1.895859, 7.631234, 7.20149], [5.695239, 5.066673, 6.267615], [7.623119, 6.787651, 5.629349], [5.698336, 6.883377, 5.261827]]}, "relaxed_by_dft_angstrom": {"symbols": ["Rh", "Rh", "Rh", "Rh", "Rh", "Rh", "Rh", "Rh", "Rh", "Rh", "Rh", "Rh", "Rh", "Rh", "Rh", "Rh", "Rh", "Rh", "Rh", "Rh", "Rh", "Rh", "Rh", "Rh", "Rh", "Rh", "Rh", "Rh", "Rh", "Rh", "Rh", "Rh", "Rh", "Rh", "Rh", "Rh", "Rh", "Rh", "Rh", "Rh", "Rh", "Rh", "Rh", "Rh", "Rh", "Rh", "Rh", "Rh", "Rh", "Rh", "Rh", "Rh", "Rh", "Rh", "Rh", "Rh", "Rh", "Rh", "Rh", "Rh", "Rh", "Rh", "Rh", "Rh", "Rh", "Rh", "Rh", "Rh", "Rh", "Rh", "Rh", "Rh", "Rh", "Rh", "Rh", "Rh", "Rh", "Rh", "Rh", "Rh", "Rh", "Rh", "Rh", "Rh", "Rh", "Rh", "Rh", "Rh", "H"], "cell": [[7.5994, 0.0, 0.0], [0.0, 8.496387, 0.0], [1.89985, 0.849639, 19.427952]], "positions": [[7.595339, 0.847394, 15.007907], [1.898484, 2.559771, 16.192275], [7.597688, 4.277898, 16.852377], [7.597998, 1.720488, 17.721292], [1.898037, 3.444844, 18.623955], [9.497348, 0.886021, 19.440625], [1.898267, 1.724386, 0.83527], [3.798606, 3.44722, 1.736191], [3.799291, 0.891195, 2.602487], [1.898299, 2.617489, 3.262247], [1.896552, 8.512421, 4.45269], [1.895444, 2.50443, 13.825432], [3.795349, 4.230565, 13.198843], [7.595082, 1.682563, 12.281779], [1.895153, 3.402077, 11.393164], [1.895253, 0.830601, 10.620698], [7.594701, 2.529628, 9.736198], [1.895615, 4.223724, 8.853609], [1.895675, 1.655546, 8.080041], [3.79974, 3.377272, 7.18757], [7.604516, 0.841199, 6.281738], [1.895583, 2.548843, 5.634851], [1.896045, 5.094799, 15.008136], [3.798156, 6.808297, 16.191084], [1.897796, 8.526916, 16.852541], [1.898412, 5.966998, 17.718217], [3.79825, 7.694179, 18.620993], [3.798355, 5.132891, 19.436302], [3.797568, 5.96981, 0.829271], [5.698225, 7.691999, 1.736675], [5.698389, 5.141105, 2.59197], [3.787031, 6.863973, 3.249296], [3.786014, 4.260638, 4.438796], [3.795548, 6.75228, 13.824515], [5.695379, 8.479031, 13.199763], [1.895676, 5.930132, 12.281896], [3.79454, 7.651155, 11.394006], [3.794839, 5.077769, 10.62077], [1.89523, 6.777304, 9.737035], [3.797024, 8.475315, 8.856215], [3.792317, 5.900713, 8.084092], [5.695754, 7.630227, 7.214913], [1.895821, 5.077278, 6.285765], [3.76739, 6.787557, 5.629208], [3.795712, 0.847005, 15.008127], [5.697919, 2.559682, 16.192208], [3.798067, 4.277675, 16.851795], [3.798248, 1.71977, 17.721324], [5.698382, 3.444914, 18.623974], [5.698836, 0.886011, 19.440791], [5.697994, 1.723242, 0.837539], [7.59793, 3.447232, 1.736139], [7.597352, 0.891237, 2.602299], [5.698213, 2.628688, 3.260125], [5.695992, 8.500074, 4.436423], [5.695126, 2.504516, 13.825208], [7.595471, 4.230526, 13.19928], [3.795723, 1.682554, 12.281818], [5.694822, 3.402834, 11.393964], [5.695005, 0.830481, 10.622103], [3.795192, 2.529533, 9.736173], [5.695361, 4.226453, 8.853949], [5.695287, 1.656783, 8.080078], [7.591788, 3.377059, 7.187603], [3.786618, 0.841092, 6.281221], [5.695211, 2.533632, 5.629946], [5.695589, 5.094801, 15.008078], [7.597848, 6.808495, 16.19118], [5.698243, 8.526906, 16.85286], [5.698076, 5.967057, 17.718351], [7.597984, 7.694128, 18.622158], [7.598068, 5.13371, 19.437164], [7.598548, 5.969777, 0.829218], [1.898624, 7.698435, 1.730078], [1.898656, 5.133273, 2.594394], [7.609411, 6.864433, 3.249099], [7.606737, 4.261664, 4.43887], [7.594742, 6.752172, 13.82471], [1.895707, 8.479082, 13.198468], [5.695443, 5.930107, 12.281022], [7.595057, 7.65105, 11.394155], [7.595165, 5.077693, 10.620841], [5.694916, 6.775832, 9.737088], [7.59347, 8.475363, 8.856336], [7.598051, 5.900802, 8.084111], [1.895859, 7.631234, 7.20149], [5.695239, 5.066673, 6.267615], [7.623119, 6.787651, 5.629349], [5.698336, 6.883377, 5.261827]]}}, {"cell": "Σ5(210) tilt boundary with one H", "site": "interstitial, 6 neighbours at 1.79–2.31 Å and the next at 3.08", "energy_from_the_grain_eV": -0.202, "k_mesh": [4, 4, 2], "energy_eV": -564547.8436107849, "stress_GPa": [[2.2398, -0.0015, 0.0055], [-0.0015, 2.6595, 0.2095], [0.0055, 0.2095, -1.1744]], "total_site_moment_bohr_magnetons": 0.0, "start_made_by": "relaxation in the learned potential PET-OMat", "start_angstrom": {"symbols": ["Rh", "Rh", "Rh", "Rh", "Rh", "Rh", "Rh", "Rh", "Rh", "Rh", "Rh", "Rh", "Rh", "Rh", "Rh", "Rh", "Rh", "Rh", "Rh", "Rh", "Rh", "Rh", "Rh", "Rh", "Rh", "Rh", "Rh", "Rh", "Rh", "Rh", "Rh", "Rh", "Rh", "Rh", "Rh", "Rh", "Rh", "Rh", "Rh", "Rh", "Rh", "Rh", "Rh", "Rh", "Rh", "Rh", "Rh", "Rh", "Rh", "Rh", "Rh", "Rh", "Rh", "Rh", "Rh", "Rh", "Rh", "Rh", "Rh", "Rh", "Rh", "Rh", "Rh", "Rh", "Rh", "Rh", "Rh", "Rh", "Rh", "Rh", "Rh", "Rh", "Rh", "Rh", "Rh", "Rh", "Rh", "Rh", "Rh", "Rh", "Rh", "Rh", "Rh", "Rh", "Rh", "Rh", "Rh", "Rh", "H"], "cell": [[7.5994, 0.0, 0.0], [0.0, 8.496387, 0.0], [1.89985, 0.849639, 19.427952]], "positions": [[7.598052, 0.838335, 15.009411], [1.89857, 2.53158, 16.194503], [7.62845, 4.261726, 16.864651], [7.605602, 1.693456, 17.732451], [1.898468, 3.423953, 18.633186], [9.498087, 0.864764, 19.457389], [1.897492, 1.701574, 0.844415], [3.798585, 3.425689, 1.747017], [3.798716, 0.867834, 2.616676], [1.899361, 2.590836, 3.270876], [1.89762, 8.514648, 4.454875], [1.895619, 2.519379, 13.823871], [3.789755, 4.24123, 13.177963], [7.59581, 1.697544, 12.274017], [1.8955, 3.418778, 11.384547], [1.895686, 0.847559, 10.614515], [7.594722, 2.54682, 9.72844], [1.895989, 4.244922, 8.846011], [1.896033, 1.67402, 8.074884], [3.796446, 3.396797, 7.18417], [7.595799, 0.851706, 6.270146], [1.896087, 2.56895, 5.638047], [1.896237, 5.09706, 15.000458], [3.783969, 6.804046, 16.195155], [1.898465, 8.508364, 16.865557], [1.898355, 5.952933, 17.733672], [3.796627, 7.672233, 18.638202], [3.795145, 5.114543, 19.462971], [3.798323, 5.949737, 0.850642], [5.698985, 7.67663, 1.751741], [5.698126, 5.115603, 2.61935], [3.798704, 6.842341, 3.271905], [3.797014, 4.265769, 4.456261], [3.796623, 6.765924, 13.821067], [5.695778, 8.494079, 13.192375], [1.89614, 5.947047, 12.271515], [3.795392, 7.668552, 11.386255], [3.794741, 5.096753, 10.608536], [1.895652, 6.7963, 9.728713], [3.795886, 8.493966, 8.847276], [3.795437, 5.92237, 8.074002], [5.696158, 7.646176, 7.182564], [1.896153, 5.099526, 6.270344], [3.79534, 6.816577, 5.638313], [3.793851, 0.838098, 15.009451], [5.69821, 2.488146, 16.188994], [3.767465, 4.261459, 16.864864], [3.791082, 1.693475, 17.732328], [5.698003, 3.413091, 18.643131], [5.698517, 0.864268, 19.455289], [5.699111, 1.701696, 0.844347], [7.59847, 3.426885, 1.749658], [7.59836, 0.867575, 2.616494], [5.697791, 2.591102, 3.270722], [5.696394, 8.514432, 4.454161], [5.695271, 2.525841, 13.81782], [7.601619, 4.24147, 13.178349], [3.795645, 1.697412, 12.274119], [5.695211, 3.419811, 11.383149], [5.695345, 0.848547, 10.6143], [3.795968, 2.546742, 9.728487], [5.695849, 4.245884, 8.844939], [5.695621, 1.673813, 8.074032], [7.595962, 3.396692, 7.183985], [3.796036, 0.851438, 6.270383], [5.695562, 2.569024, 5.637783], [5.69557, 5.124991, 14.929132], [7.61215, 6.804197, 16.195027], [5.698051, 8.500064, 16.870409], [5.698114, 5.981052, 17.750206], [7.600001, 7.671991, 18.638084], [7.601579, 5.114409, 19.463047], [7.598036, 5.951149, 0.848135], [1.898406, 7.676615, 1.751915], [1.899383, 5.115607, 2.619446], [7.598181, 6.840083, 3.272062], [7.596713, 4.265236, 4.455205], [7.594376, 6.76599, 13.820988], [1.895892, 8.490769, 13.19182], [5.695819, 5.950356, 12.260286], [7.595051, 7.668584, 11.386166], [7.595952, 5.096763, 10.608442], [5.695377, 6.797944, 9.723938], [7.595643, 8.494023, 8.847235], [7.595914, 5.922444, 8.073564], [1.896564, 7.64571, 7.184529], [5.696046, 5.099902, 6.269605], [7.595998, 6.81778, 5.638176], [5.699882, 4.38585, 16.580041]]}, "relaxed_by_dft_angstrom": {"symbols": ["Rh", "Rh", "Rh", "Rh", "Rh", "Rh", "Rh", "Rh", "Rh", "Rh", "Rh", "Rh", "Rh", "Rh", "Rh", "Rh", "Rh", "Rh", "Rh", "Rh", "Rh", "Rh", "Rh", "Rh", "Rh", "Rh", "Rh", "Rh", "Rh", "Rh", "Rh", "Rh", "Rh", "Rh", "Rh", "Rh", "Rh", "Rh", "Rh", "Rh", "Rh", "Rh", "Rh", "Rh", "Rh", "Rh", "Rh", "Rh", "Rh", "Rh", "Rh", "Rh", "Rh", "Rh", "Rh", "Rh", "Rh", "Rh", "Rh", "Rh", "Rh", "Rh", "Rh", "Rh", "Rh", "Rh", "Rh", "Rh", "Rh", "Rh", "Rh", "Rh", "Rh", "Rh", "Rh", "Rh", "Rh", "Rh", "Rh", "Rh", "Rh", "Rh", "Rh", "Rh", "Rh", "Rh", "Rh", "Rh", "H"], "cell": [[7.5994, 0.0, 0.0], [0.0, 8.496387, 0.0], [1.89985, 0.849639, 19.427952]], "positions": [[7.598906, 0.837627, 15.013023], [1.898066, 2.524762, 16.196883], [7.629014, 4.256739, 16.865714], [7.60424, 1.687646, 17.733934], [1.897942, 3.423539, 18.631299], [9.497279, 0.863355, 19.460315], [1.8973, 1.699896, 0.84435], [3.797875, 3.42562, 1.748292], [3.797929, 0.866552, 2.619219], [1.898699, 2.59024, 3.271691], [1.898046, 8.515661, 4.453085], [1.895983, 2.525693, 13.827391], [3.788455, 4.243514, 13.177943], [7.595724, 1.698569, 12.277288], [1.89616, 3.418965, 11.38325], [1.896256, 0.848442, 10.61591], [7.595328, 2.547214, 9.728084], [1.896475, 4.244733, 8.844387], [1.896708, 1.673259, 8.076126], [3.796672, 3.398249, 7.182175], [7.596519, 0.851374, 6.268528], [1.896396, 2.568365, 5.638869], [1.896846, 5.097554, 15.00221], [3.781584, 6.802028, 16.194802], [1.897754, 8.50527, 16.865576], [1.897869, 5.95097, 17.734417], [3.797208, 7.6703, 18.638334], [3.794183, 5.113179, 19.463335], [3.797716, 5.948757, 0.851184], [5.697962, 7.676304, 1.752053], [5.696956, 5.114586, 2.620531], [3.797854, 6.842973, 3.27316], [3.797308, 4.265722, 4.455171], [3.796548, 6.770553, 13.821191], [5.696085, 8.497133, 13.192779], [1.896246, 5.948173, 12.274776], [3.796266, 7.669557, 11.385718], [3.796024, 5.09729, 10.610173], [1.896483, 6.7965, 9.728792], [3.796403, 8.493855, 8.84587], [3.796027, 5.921555, 8.075001], [5.696169, 7.647876, 7.17985], [1.896148, 5.098721, 6.268245], [3.795748, 6.815195, 5.638778], [3.794272, 0.837838, 15.013227], [5.697485, 2.488393, 16.193452], [3.765877, 4.256851, 16.865641], [3.790783, 1.687754, 17.734025], [5.69766, 3.413411, 18.644341], [5.697646, 0.862443, 19.454925], [5.698136, 1.699847, 0.844357], [7.597437, 3.426523, 1.749605], [7.597492, 0.865835, 2.618212], [5.697228, 2.589989, 3.27177], [5.696718, 8.515627, 4.453267], [5.695864, 2.52811, 13.82052], [7.603705, 4.243726, 13.177629], [3.796183, 1.698675, 12.277318], [5.695972, 3.420487, 11.383323], [5.695916, 0.849134, 10.61505], [3.796926, 2.547316, 9.728325], [5.696352, 4.245572, 8.843744], [5.696271, 1.672572, 8.075232], [7.595993, 3.398265, 7.182192], [3.796215, 0.850943, 6.268657], [5.696254, 2.568832, 5.638764], [5.696147, 5.131945, 14.918212], [7.613892, 6.801982, 16.194811], [5.697383, 8.496073, 16.866665], [5.697523, 5.972481, 17.749276], [7.597974, 7.670274, 18.638229], [7.601091, 5.113177, 19.46332], [7.597408, 5.949588, 0.84773], [1.897649, 7.676496, 1.75195], [1.89874, 5.114618, 2.620465], [7.59779, 6.838639, 3.272918], [7.597112, 4.265805, 4.452977], [7.595055, 6.770687, 13.821205], [1.896488, 8.493711, 13.191056], [5.695914, 5.951215, 12.265814], [7.595685, 7.669462, 11.385615], [7.595742, 5.097331, 10.610084], [5.696068, 6.798356, 9.722787], [7.596177, 8.494003, 8.845807], [7.596659, 5.921995, 8.074452], [1.89683, 7.647135, 7.182976], [5.696841, 5.099493, 6.267595], [7.596567, 6.817729, 5.638449], [5.699254, 4.412639, 16.557506]]}}, {"cell": "clean Σ9(221) tilt boundary", "k_mesh": [4, 4, 2], "energy_eV": -615856.3910071611, "stress_GPa": [[0.2942, -0.0, -0.0], [-0.0, -0.4854, -0.0], [-0.0, -0.0, -0.7075]], "total_site_moment_bohr_magnetons": 0.0, "start_made_by": "relaxation in the learned potential PET-OMat", "start_angstrom": {"symbols": ["Rh", "Rh", "Rh", "Rh", "Rh", "Rh", "Rh", "Rh", "Rh", "Rh", "Rh", "Rh", "Rh", "Rh", "Rh", "Rh", "Rh", "Rh", "Rh", "Rh", "Rh", "Rh", "Rh", "Rh", "Rh", "Rh", "Rh", "Rh", "Rh", "Rh", "Rh", "Rh", "Rh", "Rh", "Rh", "Rh", "Rh", "Rh", "Rh", "Rh", "Rh", "Rh", "Rh", "Rh", "Rh", "Rh", "Rh", "Rh", "Rh", "Rh", "Rh", "Rh", "Rh", "Rh", "Rh", "Rh", "Rh", "Rh", "Rh", "Rh", "Rh", "Rh", "Rh", "Rh", "Rh", "Rh", "Rh", "Rh", "Rh", "Rh", "Rh", "Rh", "Rh", "Rh", "Rh", "Rh", "Rh", "Rh", "Rh", "Rh", "Rh", "Rh", "Rh", "Rh", "Rh", "Rh", "Rh", "Rh", "Rh", "Rh", "Rh", "Rh", "Rh", "Rh", "Rh", "Rh"], "cell": [[8.060381, -0.0, -0.0], [-0.0, 8.060381, -0.0], [0.0, 0.0, 20.782022]], "positions": [[3.3586, 7.579174, 16.051456], [4.701997, 1.852554, 16.621307], [3.3586, 4.03587, 17.299337], [4.701997, 6.291034, 17.965432], [3.3586, 0.482644, 18.555604], [4.701997, 2.700612, 19.188815], [3.3586, 4.92499, 19.835748], [4.701997, 7.198304, 20.455529], [0.671807, 1.362302, 0.320441], [2.015203, 3.58027, 0.953652], [0.671807, 5.832261, 1.543824], [2.015203, 0.027043, 2.209919], [0.671807, 2.21036, 2.887949], [2.015203, 4.54412, 3.4578], [0.671807, 6.694467, 4.010562], [2.015203, 2.664277, 5.107683], [2.015203, 5.428828, 15.498694], [3.3586, 1.398637, 14.401573], [2.015203, 3.548984, 13.848811], [3.3586, 5.882744, 13.27896], [2.015203, 8.066061, 12.600929], [3.3586, 2.260843, 11.934835], [2.015203, 4.512834, 11.344663], [3.3586, 6.730802, 10.711452], [2.015203, 0.8948, 10.064519], [3.3586, 3.168114, 9.444737], [2.015203, 5.392493, 8.797804], [3.3586, 7.61046, 8.164593], [2.015203, 1.80207, 7.574421], [3.3586, 4.057234, 6.908327], [2.015203, 6.240551, 6.230296], [3.3586, 0.51393, 5.660445], [6.045394, 7.579174, 16.051456], [7.388791, 1.852554, 16.621307], [6.045394, 4.03587, 17.299337], [7.388791, 6.291034, 17.965432], [6.045394, 0.482644, 18.555604], [7.388791, 2.700612, 19.188815], [6.045394, 4.92499, 19.835748], [7.388791, 7.198304, 20.455529], [3.3586, 1.362302, 0.320441], [4.701997, 3.58027, 0.953652], [3.3586, 5.832261, 1.543824], [4.701997, 0.027043, 2.209919], [3.3586, 2.21036, 2.887949], [4.701997, 4.54412, 3.4578], [3.3586, 6.694467, 4.010562], [4.701997, 2.664277, 5.107683], [4.701997, 5.428828, 15.498694], [6.045394, 1.398637, 14.401573], [4.701997, 3.548984, 13.848811], [6.045394, 5.882744, 13.27896], [4.701997, 8.066061, 12.600929], [6.045394, 2.260843, 11.934835], [4.701997, 4.512834, 11.344663], [6.045394, 6.730802, 10.711452], [4.701997, 0.8948, 10.064519], [6.045394, 3.168114, 9.444737], [4.701997, 5.392493, 8.797804], [6.045394, 7.61046, 8.164593], [4.701997, 1.80207, 7.574421], [6.045394, 4.057234, 6.908327], [4.701997, 6.240551, 6.230296], [6.045394, 0.51393, 5.660445], [0.671807, 7.579174, 16.051456], [2.015203, 1.852554, 16.621307], [0.671807, 4.03587, 17.299337], [2.015203, 6.291034, 17.965432], [0.671807, 0.482644, 18.555604], [2.015203, 2.700612, 19.188815], [0.671807, 4.92499, 19.835748], [2.015203, 7.198304, 20.455529], [6.045394, 1.362302, 0.320441], [7.388791, 3.58027, 0.953652], [6.045394, 5.832261, 1.543824], [7.388791, 0.027043, 2.209919], [6.045394, 2.21036, 2.887949], [7.388791, 4.54412, 3.4578], [6.045394, 6.694467, 4.010562], [7.388791, 2.664277, 5.107683], [7.388791, 5.428828, 15.498694], [0.671807, 1.398637, 14.401573], [7.388791, 3.548984, 13.848811], [0.671807, 5.882744, 13.27896], [7.388791, 8.066061, 12.600929], [0.671807, 2.260843, 11.934835], [7.388791, 4.512834, 11.344663], [0.671807, 6.730802, 10.711452], [7.388791, 0.8948, 10.064519], [0.671807, 3.168114, 9.444737], [7.388791, 5.392493, 8.797804], [0.671807, 7.61046, 8.164593], [7.388791, 1.80207, 7.574421], [0.671807, 4.057234, 6.908327], [7.388791, 6.240551, 6.230296], [0.671807, 0.51393, 5.660445]]}, "relaxed_by_dft_angstrom": {"symbols": ["Rh", "Rh", "Rh", "Rh", "Rh", "Rh", "Rh", "Rh", "Rh", "Rh", "Rh", "Rh", "Rh", "Rh", "Rh", "Rh", "Rh", "Rh", "Rh", "Rh", "Rh", "Rh", "Rh", "Rh", "Rh", "Rh", "Rh", "Rh", "Rh", "Rh", "Rh", "Rh", "Rh", "Rh", "Rh", "Rh", "Rh", "Rh", "Rh", "Rh", "Rh", "Rh", "Rh", "Rh", "Rh", "Rh", "Rh", "Rh", "Rh", "Rh", "Rh", "Rh", "Rh", "Rh", "Rh", "Rh", "Rh", "Rh", "Rh", "Rh", "Rh", "Rh", "Rh", "Rh", "Rh", "Rh", "Rh", "Rh", "Rh", "Rh", "Rh", "Rh", "Rh", "Rh", "Rh", "Rh", "Rh", "Rh", "Rh", "Rh", "Rh", "Rh", "Rh", "Rh", "Rh", "Rh", "Rh", "Rh", "Rh", "Rh", "Rh", "Rh", "Rh", "Rh", "Rh", "Rh"], "cell": [[8.060381, 0.0, 0.0], [0.0, 8.060381, 0.0], [0.0, 0.0, 20.782022]], "positions": [[3.3586, 7.581341, 16.048625], [4.701997, 1.863163, 16.630248], [3.3586, 4.046292, 17.308897], [4.701997, 6.29341, 17.966564], [3.3586, 0.483321, 18.555436], [4.701997, 2.701338, 19.191984], [3.3586, 4.923671, 19.841101], [4.701997, 7.199623, 20.450177], [0.671807, 1.361575, 0.317271], [2.015203, 3.579593, 0.95382], [0.671807, 5.829884, 1.542692], [2.015203, 0.016621, 2.200359], [0.671807, 2.199751, 2.879008], [2.015203, 4.541954, 3.460631], [0.671807, 6.699629, 4.013869], [2.015203, 2.669439, 5.104376], [2.015203, 5.423666, 15.495387], [3.3586, 1.393475, 14.40488], [2.015203, 3.551151, 13.851642], [3.3586, 5.893353, 13.270019], [2.015203, 8.076483, 12.59137], [3.3586, 2.26322, 11.933703], [2.015203, 4.513511, 11.344831], [3.3586, 6.731529, 10.708282], [2.015203, 0.893481, 10.059166], [3.3586, 3.169433, 9.45009], [2.015203, 5.391766, 8.800973], [3.3586, 7.609784, 8.164425], [2.015203, 1.799694, 7.575553], [3.3586, 4.046812, 6.917886], [2.015203, 6.229941, 6.239237], [3.3586, 0.511763, 5.657614], [6.045394, 7.581341, 16.048625], [7.388791, 1.863163, 16.630248], [6.045394, 4.046292, 17.308897], [7.388791, 6.29341, 17.966564], [6.045394, 0.483321, 18.555436], [7.388791, 2.701338, 19.191984], [6.045394, 4.923671, 19.841101], [7.388791, 7.199623, 20.450177], [3.3586, 1.361575, 0.317271], [4.701997, 3.579593, 0.95382], [3.3586, 5.829884, 1.542692], [4.701997, 0.016621, 2.200359], [3.3586, 2.199751, 2.879008], [4.701997, 4.541954, 3.460631], [3.3586, 6.699629, 4.013869], [4.701997, 2.669439, 5.104376], [4.701997, 5.423666, 15.495387], [6.045394, 1.393475, 14.40488], [4.701997, 3.551151, 13.851642], [6.045394, 5.893353, 13.270019], [4.701997, 8.076483, 12.59137], [6.045394, 2.26322, 11.933703], [4.701997, 4.513511, 11.344831], [6.045394, 6.731529, 10.708282], [4.701997, 0.893481, 10.059166], [6.045394, 3.169433, 9.45009], [4.701997, 5.391766, 8.800973], [6.045394, 7.609784, 8.164425], [4.701997, 1.799694, 7.575553], [6.045394, 4.046812, 6.917886], [4.701997, 6.229941, 6.239237], [6.045394, 0.511763, 5.657614], [0.671807, 7.581341, 16.048625], [2.015203, 1.863163, 16.630248], [0.671807, 4.046292, 17.308897], [2.015203, 6.29341, 17.966564], [0.671807, 0.483321, 18.555436], [2.015203, 2.701338, 19.191984], [0.671807, 4.923671, 19.841101], [2.015203, 7.199623, 20.450177], [6.045394, 1.361575, 0.317271], [7.388791, 3.579593, 0.95382], [6.045394, 5.829884, 1.542692], [7.388791, 0.016621, 2.200359], [6.045394, 2.199751, 2.879008], [7.388791, 4.541954, 3.460631], [6.045394, 6.699629, 4.013869], [7.388791, 2.669439, 5.104376], [7.388791, 5.423666, 15.495387], [0.671807, 1.393475, 14.40488], [7.388791, 3.551151, 13.851642], [0.671807, 5.893353, 13.270019], [7.388791, 8.076483, 12.59137], [0.671807, 2.26322, 11.933703], [7.388791, 4.513511, 11.344831], [0.671807, 6.731529, 10.708282], [7.388791, 0.893481, 10.059166], [0.671807, 3.169433, 9.45009], [7.388791, 5.391766, 8.800973], [0.671807, 7.609784, 8.164425], [7.388791, 1.799694, 7.575553], [0.671807, 4.046812, 6.917886], [7.388791, 6.229941, 6.239237], [0.671807, 0.511763, 5.657614]]}}, {"cell": "Σ9(221) tilt boundary with one H", "site": "interstitial, with like sites only 2.69 Å apart, 5 neighbours at 1.86–2.14 Å and the next at 2.91", "energy_from_the_grain_eV": -0.329, "k_mesh": [4, 4, 2], "energy_eV": -615872.3935778711, "stress_GPa": [[0.0032, -0.0, -0.0], [-0.0, -0.7884, 0.2049], [-0.0, 0.2049, -1.1738]], "total_site_moment_bohr_magnetons": 0.0, "start_made_by": "relaxation in the learned potential PET-OMat", "start_angstrom": {"symbols": ["Rh", "Rh", "Rh", "Rh", "Rh", "Rh", "Rh", "Rh", "Rh", "Rh", "Rh", "Rh", "Rh", "Rh", "Rh", "Rh", "Rh", "Rh", "Rh", "Rh", "Rh", "Rh", "Rh", "Rh", "Rh", "Rh", "Rh", "Rh", "Rh", "Rh", "Rh", "Rh", "Rh", "Rh", "Rh", "Rh", "Rh", "Rh", "Rh", "Rh", "Rh", "Rh", "Rh", "Rh", "Rh", "Rh", "Rh", "Rh", "Rh", "Rh", "Rh", "Rh", "Rh", "Rh", "Rh", "Rh", "Rh", "Rh", "Rh", "Rh", "Rh", "Rh", "Rh", "Rh", "Rh", "Rh", "Rh", "Rh", "Rh", "Rh", "Rh", "Rh", "Rh", "Rh", "Rh", "Rh", "Rh", "Rh", "Rh", "Rh", "Rh", "Rh", "Rh", "Rh", "Rh", "Rh", "Rh", "Rh", "Rh", "Rh", "Rh", "Rh", "Rh", "Rh", "Rh", "Rh", "H"], "cell": [[8.060381, 0.0, 0.0], [0.0, 8.060381, 0.0], [0.0, 0.0, 20.782022]], "positions": [[3.359074, 7.603818, 16.046992], [4.702427, 1.890559, 16.620524], [3.359074, 4.072084, 17.301445], [4.702322, 6.318684, 17.960553], [3.359074, 0.510578, 18.546856], [4.70256, 2.728352, 19.181848], [3.359074, 4.949785, 19.83283], [4.701644, 7.226291, 20.441239], [0.672874, 1.390314, 0.305912], [2.016042, 3.608814, 0.943354], [0.672311, 5.857241, 1.531825], [2.014671, 0.046036, 2.188949], [0.673847, 2.231811, 2.861047], [2.017571, 4.567757, 3.457271], [0.683592, 6.741954, 3.997263], [2.022001, 2.669921, 5.092803], [2.015806, 5.44881, 15.489479], [3.359074, 1.404233, 14.399997], [2.015774, 3.563452, 13.8565], [3.359074, 5.901479, 13.264551], [2.015492, 8.08514, 12.590597], [3.359074, 2.272701, 11.934219], [2.016126, 4.521583, 11.345717], [3.359074, 6.738925, 10.706758], [2.017215, 0.902302, 10.062436], [3.359074, 3.17746, 9.452209], [2.014626, 5.397049, 8.800119], [3.359074, 7.61474, 8.166871], [2.015921, 1.807925, 7.578787], [3.359074, 4.052238, 6.91348], [2.021794, 6.238645, 6.232016], [3.359074, 0.51672, 5.6689], [6.04582, 7.603531, 16.047723], [7.389264, 1.890297, 16.620866], [6.045783, 4.072362, 17.301306], [7.389264, 6.318753, 17.960685], [6.04567, 0.509767, 18.547647], [7.389264, 2.727264, 19.180741], [6.045615, 4.949837, 19.83226], [7.389264, 7.226229, 20.44195], [3.359074, 1.389337, 0.306189], [4.702106, 3.608814, 0.943354], [3.359074, 5.856342, 1.533695], [4.703477, 0.046036, 2.188949], [3.359074, 2.230793, 2.860308], [4.700577, 4.567757, 3.457271], [3.359074, 6.729914, 4.003184], [4.696147, 2.669921, 5.092803], [4.702342, 5.44881, 15.489479], [6.045874, 1.403766, 14.400627], [4.702374, 3.563452, 13.8565], [6.045799, 5.901269, 13.265106], [4.702656, 8.08514, 12.590597], [6.045834, 2.272297, 11.936679], [4.702022, 4.521583, 11.345717], [6.045107, 6.739024, 10.706728], [4.700933, 0.902302, 10.062436], [6.046161, 3.175486, 9.456462], [4.703522, 5.397049, 8.800119], [6.043741, 7.615441, 8.169503], [4.702227, 1.807925, 7.578787], [6.026682, 4.045639, 6.929138], [4.696354, 6.238645, 6.232016], [6.043169, 0.516856, 5.674023], [0.672327, 7.603531, 16.047723], [2.015721, 1.890559, 16.620524], [0.672365, 4.072362, 17.301306], [2.015826, 6.318684, 17.960553], [0.672478, 0.509767, 18.547647], [2.015588, 2.728352, 19.181848], [0.672533, 4.949837, 19.83226], [2.016504, 7.226291, 20.441239], [6.045274, 1.390314, 0.305912], [7.389264, 3.607755, 0.939132], [6.045837, 5.857241, 1.531825], [7.389264, 0.047178, 2.188431], [6.044301, 2.231811, 2.861047], [7.389264, 4.57455, 3.442621], [6.034556, 6.741954, 3.997263], [7.389264, 2.653432, 5.089003], [7.389264, 5.448824, 15.489661], [0.672274, 1.403766, 14.400627], [7.389264, 3.563719, 13.856623], [0.672348, 5.901269, 13.265106], [7.389264, 8.084599, 12.590143], [0.672314, 2.272297, 11.936679], [7.389264, 4.521448, 11.345275], [0.673041, 6.739024, 10.706728], [7.389264, 0.901581, 10.062435], [0.671987, 3.175486, 9.456462], [7.389264, 5.398468, 8.806733], [0.674407, 7.615441, 8.169503], [7.389264, 1.801842, 7.586725], [0.691466, 4.045639, 6.929138], [7.389264, 6.250763, 6.226688], [0.674979, 0.516856, 5.674023], [7.389264, 4.533574, 5.45616]]}, "relaxed_by_dft_angstrom": {"symbols": ["Rh", "Rh", "Rh", "Rh", "Rh", "Rh", "Rh", "Rh", "Rh", "Rh", "Rh", "Rh", "Rh", "Rh", "Rh", "Rh", "Rh", "Rh", "Rh", "Rh", "Rh", "Rh", "Rh", "Rh", "Rh", "Rh", "Rh", "Rh", "Rh", "Rh", "Rh", "Rh", "Rh", "Rh", "Rh", "Rh", "Rh", "Rh", "Rh", "Rh", "Rh", "Rh", "Rh", "Rh", "Rh", "Rh", "Rh", "Rh", "Rh", "Rh", "Rh", "Rh", "Rh", "Rh", "Rh", "Rh", "Rh", "Rh", "Rh", "Rh", "Rh", "Rh", "Rh", "Rh", "Rh", "Rh", "Rh", "Rh", "Rh", "Rh", "Rh", "Rh", "Rh", "Rh", "Rh", "Rh", "Rh", "Rh", "Rh", "Rh", "Rh", "Rh", "Rh", "Rh", "Rh", "Rh", "Rh", "Rh", "Rh", "Rh", "Rh", "Rh", "Rh", "Rh", "Rh", "Rh", "H"], "cell": [[8.060381, 0.0, 0.0], [0.0, 8.060381, 0.0], [0.0, 0.0, 20.782022]], "positions": [[3.359074, 7.602313, 16.044173], [4.702287, 1.888337, 16.622137], [3.359074, 4.070071, 17.301221], [4.702258, 6.318844, 17.959773], [3.359074, 0.509703, 18.547005], [4.703111, 2.72781, 19.182179], [3.359074, 4.94936, 19.831932], [4.701491, 7.226657, 20.440938], [0.672921, 1.391464, 0.307937], [2.01502, 3.609547, 0.945293], [0.67304, 5.858374, 1.534197], [2.016076, 0.049317, 2.188489], [0.669922, 2.235319, 2.86557], [2.019792, 4.567553, 3.460045], [0.687787, 6.750017, 3.993696], [2.021673, 2.668926, 5.095745], [2.015648, 5.446769, 15.489885], [3.359074, 1.408002, 14.401265], [2.015477, 3.564391, 13.853228], [3.359074, 5.901931, 13.266967], [2.015345, 8.08447, 12.593652], [3.359074, 2.271506, 11.934307], [2.016103, 4.521499, 11.346066], [3.359074, 6.73883, 10.710942], [2.016642, 0.90183, 10.063429], [3.359074, 3.175812, 9.452083], [2.015805, 5.396534, 8.802906], [3.359074, 7.613242, 8.170924], [2.016514, 1.804198, 7.5796], [3.359074, 4.051777, 6.915273], [2.022699, 6.236341, 6.231525], [3.359074, 0.513513, 5.669164], [6.045761, 7.601801, 16.045133], [7.389264, 1.888614, 16.622401], [6.045518, 4.070639, 17.301233], [7.389264, 6.318781, 17.960104], [6.046109, 0.507854, 18.548623], [7.389264, 2.725206, 19.179266], [6.045669, 4.9497, 19.831631], [7.389264, 7.225199, 20.44362], [3.359074, 1.39037, 0.307556], [4.703128, 3.609547, 0.945293], [3.359074, 5.857454, 1.533385], [4.702071, 0.049317, 2.188489], [3.359074, 2.232023, 2.863388], [4.698356, 4.567553, 3.460045], [3.359074, 6.730547, 4.001949], [4.696475, 2.668926, 5.095745], [4.7025, 5.446769, 15.489885], [6.045798, 1.407419, 14.402208], [4.70267, 3.564391, 13.853228], [6.04573, 5.902246, 13.266307], [4.702803, 8.08447, 12.593652], [6.045299, 2.272095, 11.937143], [4.702045, 4.521499, 11.346066], [6.044979, 6.739482, 10.708546], [4.701506, 0.90183, 10.063429], [6.045548, 3.174796, 9.455553], [4.702343, 5.396534, 8.802906], [6.044035, 7.611922, 8.168156], [4.701634, 1.804198, 7.5796], [6.028622, 4.041876, 6.935136], [4.695449, 6.236341, 6.231525], [6.043421, 0.515224, 5.673717], [0.672387, 7.601801, 16.045133], [2.015861, 1.888337, 16.622137], [0.67263, 4.070639, 17.301233], [2.01589, 6.318844, 17.959773], [0.672039, 0.507854, 18.548623], [2.015037, 2.72781, 19.182179], [0.672479, 4.9497, 19.831631], [2.016656, 7.226657, 20.440938], [6.045227, 1.391464, 0.307937], [7.389264, 3.610337, 0.940591], [6.045108, 5.858374, 1.534197], [7.389264, 0.048136, 2.189272], [6.048226, 2.235319, 2.86557], [7.389264, 4.580451, 3.453542], [6.030361, 6.750017, 3.993696], [7.389264, 2.656785, 5.102611], [7.389264, 5.446576, 15.49009], [0.672349, 1.407419, 14.402208], [7.389264, 3.564064, 13.854035], [0.672418, 5.902246, 13.266307], [7.389264, 8.084013, 12.59245], [0.672849, 2.272095, 11.937143], [7.389264, 4.520909, 11.346527], [0.673168, 6.739482, 10.708546], [7.389264, 0.899592, 10.064217], [0.672599, 3.174796, 9.455553], [7.389264, 5.397749, 8.807171], [0.674112, 7.611922, 8.168156], [7.389264, 1.795681, 7.588354], [0.689525, 4.041876, 6.935136], [7.389264, 6.231601, 6.217498], [0.674727, 0.515224, 5.673717], [7.389264, 4.570603, 5.370595]]}}, {"cell": "Σ9(221) tilt boundary with one H", "site": "interstitial, with like sites only 2.69 Å apart, 5 neighbours at 1.82–2.25 Å and the next at 2.86", "energy_from_the_grain_eV": -0.233, "k_mesh": [4, 4, 2], "energy_eV": -615872.2964552523, "stress_GPa": [[-0.0206, -0.0, -0.0], [-0.0, -0.8965, 0.0228], [-0.0, 0.0228, -1.2524]], "total_site_moment_bohr_magnetons": 0.0, "start_made_by": "relaxation in the learned potential PET-OMat", "start_angstrom": {"symbols": ["Rh", "Rh", "Rh", "Rh", "Rh", "Rh", "Rh", "Rh", "Rh", "Rh", "Rh", "Rh", "Rh", "Rh", "Rh", "Rh", "Rh", "Rh", "Rh", "Rh", "Rh", "Rh", "Rh", "Rh", "Rh", "Rh", "Rh", "Rh", "Rh", "Rh", "Rh", "Rh", "Rh", "Rh", "Rh", "Rh", "Rh", "Rh", "Rh", "Rh", "Rh", "Rh", "Rh", "Rh", "Rh", "Rh", "Rh", "Rh", "Rh", "Rh", "Rh", "Rh", "Rh", "Rh", "Rh", "Rh", "Rh", "Rh", "Rh", "Rh", "Rh", "Rh", "Rh", "Rh", "Rh", "Rh", "Rh", "Rh", "Rh", "Rh", "Rh", "Rh", "Rh", "Rh", "Rh", "Rh", "Rh", "Rh", "Rh", "Rh", "Rh", "Rh", "Rh", "Rh", "Rh", "Rh", "Rh", "Rh", "Rh", "Rh", "Rh", "Rh", "Rh", "Rh", "Rh", "Rh", "H"], "cell": [[8.060381, 0.0, 0.0], [0.0, 8.060381, 0.0], [0.0, 0.0, 20.782022]], "positions": [[3.353946, 7.585132, 16.093786], [4.702471, 1.871425, 16.653507], [3.358097, 4.052674, 17.319874], [4.702471, 6.290692, 17.987731], [3.358136, 0.488268, 18.577521], [4.702471, 2.706084, 19.203621], [3.358098, 4.926022, 19.855308], [4.702471, 7.202225, 20.46558], [0.67228, 1.366014, 0.328368], [2.015592, 3.582321, 0.966703], [0.67228, 5.832104, 1.553468], [2.015659, 0.020576, 2.21006], [0.67228, 2.201884, 2.887979], [2.015505, 4.545966, 3.472536], [0.67228, 6.703121, 4.020559], [2.015283, 2.668926, 5.109806], [2.015933, 5.428435, 15.502893], [3.341278, 1.407187, 14.420454], [2.013442, 3.561626, 13.849029], [3.353961, 5.873785, 13.261446], [2.007478, 8.076335, 12.590686], [3.357904, 2.264434, 11.931613], [2.01483, 4.513213, 11.342477], [3.359103, 6.735725, 10.708049], [2.015835, 0.895296, 10.060562], [3.35853, 3.169354, 9.449578], [2.015318, 5.393916, 8.802242], [3.358909, 7.611302, 8.165822], [2.015501, 1.800167, 7.577529], [3.358523, 4.04886, 6.919702], [2.015502, 6.230658, 6.24313], [3.358396, 0.512861, 5.660236], [6.050996, 7.585132, 16.093786], [7.391339, 1.867535, 16.64791], [6.046844, 4.052674, 17.319874], [7.389587, 6.295256, 17.981582], [6.046805, 0.488268, 18.577521], [7.389612, 2.707024, 19.204495], [6.046843, 4.926022, 19.855308], [7.389797, 7.202453, 20.463909], [3.358814, 1.366266, 0.33003], [4.702471, 3.582732, 0.965174], [3.358838, 5.831817, 1.553915], [4.702471, 0.020519, 2.210612], [3.359045, 2.202436, 2.888594], [4.702471, 4.546332, 3.472451], [3.358845, 6.702579, 4.020468], [4.702471, 2.668772, 5.108949], [4.702471, 5.424877, 15.502132], [6.063663, 1.407187, 14.420454], [4.702471, 3.559889, 13.843173], [6.050981, 5.873785, 13.261446], [4.702471, 8.062348, 12.581331], [6.047037, 2.264434, 11.931613], [4.702471, 4.511813, 11.33865], [6.045838, 6.735725, 10.708049], [4.702471, 0.901435, 10.047235], [6.046411, 3.169354, 9.449578], [4.702471, 5.393214, 8.801315], [6.046032, 7.611302, 8.165822], [4.702471, 1.803718, 7.5705], [6.046418, 4.04886, 6.919702], [4.702471, 6.231429, 6.242794], [6.046546, 0.512861, 5.660236], [0.67228, 7.585682, 16.063374], [2.013603, 1.867535, 16.64791], [0.67228, 4.051934, 17.319553], [2.015355, 6.295256, 17.981582], [0.67228, 0.486991, 18.570009], [2.015329, 2.707024, 19.204495], [0.67228, 4.926174, 19.8546], [2.015144, 7.202453, 20.463909], [6.046128, 1.366266, 0.33003], [7.389349, 3.582321, 0.966703], [6.046103, 5.831817, 1.553915], [7.389282, 0.020576, 2.21006], [6.045896, 2.202436, 2.888594], [7.389436, 4.545966, 3.472536], [6.046097, 6.702579, 4.020468], [7.389658, 2.668926, 5.109806], [7.389008, 5.428435, 15.502893], [0.67228, 1.398576, 14.41321], [7.391499, 3.561626, 13.849029], [0.67228, 5.89924, 13.274361], [7.397464, 8.076335, 12.590686], [0.67228, 2.264558, 11.935043], [7.390111, 4.513213, 11.342477], [0.67228, 6.732922, 10.709324], [7.389106, 0.895296, 10.060562], [0.67228, 3.17133, 9.449973], [7.389623, 5.393916, 8.802242], [0.67228, 7.611691, 8.16601], [7.38944, 1.800167, 7.577529], [0.67228, 4.047608, 6.919692], [7.38944, 6.230658, 6.24313], [0.67228, 0.512976, 5.66199], [4.702471, 8.116799, 14.375036]]}, "relaxed_by_dft_angstrom": {"symbols": ["Rh", "Rh", "Rh", "Rh", "Rh", "Rh", "Rh", "Rh", "Rh", "Rh", "Rh", "Rh", "Rh", "Rh", "Rh", "Rh", "Rh", "Rh", "Rh", "Rh", "Rh", "Rh", "Rh", "Rh", "Rh", "Rh", "Rh", "Rh", "Rh", "Rh", "Rh", "Rh", "Rh", "Rh", "Rh", "Rh", "Rh", "Rh", "Rh", "Rh", "Rh", "Rh", "Rh", "Rh", "Rh", "Rh", "Rh", "Rh", "Rh", "Rh", "Rh", "Rh", "Rh", "Rh", "Rh", "Rh", "Rh", "Rh", "Rh", "Rh", "Rh", "Rh", "Rh", "Rh", "Rh", "Rh", "Rh", "Rh", "Rh", "Rh", "Rh", "Rh", "Rh", "Rh", "Rh", "Rh", "Rh", "Rh", "Rh", "Rh", "Rh", "Rh", "Rh", "Rh", "Rh", "Rh", "Rh", "Rh", "Rh", "Rh", "Rh", "Rh", "Rh", "Rh", "Rh", "Rh", "H"], "cell": [[8.060381, 0.0, 0.0], [0.0, 8.060381, 0.0], [0.0, 0.0, 20.782022]], "positions": [[3.351237, 7.583951, 16.08799], [4.702471, 1.867941, 16.65739], [3.357871, 4.048928, 17.317661], [4.702471, 6.291062, 17.984314], [3.359061, 0.485126, 18.57978], [4.702471, 2.704624, 19.205043], [3.35721, 4.92571, 19.852905], [4.702471, 7.200381, 20.466271], [0.67228, 1.364703, 0.328873], [2.016102, 3.581279, 0.966916], [0.67228, 5.830564, 1.553411], [2.01553, 0.01958, 2.210308], [0.67228, 2.201402, 2.887783], [2.015468, 4.544236, 3.472034], [0.67228, 6.70131, 4.020599], [2.014763, 2.669396, 5.110407], [2.015782, 5.423755, 15.503818], [3.335803, 1.414667, 14.419404], [2.012372, 3.562589, 13.845439], [3.35436, 5.872993, 13.262456], [2.006472, 8.075587, 12.592067], [3.357962, 2.264522, 11.932292], [2.013609, 4.512618, 11.340576], [3.35724, 6.734345, 10.708375], [2.017027, 0.895556, 10.06073], [3.358945, 3.169502, 9.449037], [2.014996, 5.393657, 8.801321], [3.35842, 7.611462, 8.16643], [2.015957, 1.799837, 7.577295], [3.358732, 4.05038, 6.919167], [2.01575, 6.230775, 6.242215], [3.35822, 0.513391, 5.658776], [6.053704, 7.583951, 16.08799], [7.390601, 1.863831, 16.648961], [6.047071, 4.048928, 17.317661], [7.388031, 6.296605, 17.977855], [6.04588, 0.485126, 18.57978], [7.389649, 2.705328, 19.204105], [6.047732, 4.92571, 19.852905], [7.390309, 7.200599, 20.46408], [3.358937, 1.364892, 0.331772], [4.702471, 3.582769, 0.964149], [3.358964, 5.830304, 1.554192], [4.702471, 0.01955, 2.212242], [3.358646, 2.202296, 2.889382], [4.702471, 4.544962, 3.472333], [3.358627, 6.700434, 4.020384], [4.702471, 2.669525, 5.109771], [4.702471, 5.421191, 15.503666], [6.069138, 1.414667, 14.419404], [4.702471, 3.560788, 13.845076], [6.050582, 5.872993, 13.262456], [4.702471, 8.06002, 12.581184], [6.046979, 2.264522, 11.932292], [4.702471, 4.513259, 11.338741], [6.047702, 6.734345, 10.708375], [4.702471, 0.90046, 10.050526], [6.045997, 3.169502, 9.449037], [4.702471, 5.393358, 8.801721], [6.046522, 7.611462, 8.16643], [4.702471, 1.802952, 7.569788], [6.04621, 4.05038, 6.919167], [4.702471, 6.232554, 6.242713], [6.046722, 0.513391, 5.658776], [0.67228, 7.581512, 16.057835], [2.01434, 1.863831, 16.648961], [0.67228, 4.048831, 17.321031], [2.016911, 6.296605, 17.977855], [0.67228, 0.48501, 18.568524], [2.015293, 2.705328, 19.204105], [0.67228, 4.92537, 19.85339], [2.014632, 7.200599, 20.46408], [6.046004, 1.364892, 0.331772], [7.388839, 3.581279, 0.966916], [6.045978, 5.830304, 1.554192], [7.389411, 0.01958, 2.210308], [6.046295, 2.202296, 2.889382], [7.389474, 4.544236, 3.472034], [6.046315, 6.700434, 4.020384], [7.390178, 2.669396, 5.110407], [7.389159, 5.423755, 15.503818], [0.67228, 1.399918, 14.413507], [7.392569, 3.562589, 13.845439], [0.67228, 5.901081, 13.278742], [7.39847, 8.075587, 12.592067], [0.67228, 2.265596, 11.934361], [7.391332, 4.512618, 11.340576], [0.67228, 6.733558, 10.709851], [7.387914, 0.895556, 10.06073], [0.67228, 3.170608, 9.448795], [7.389946, 5.393657, 8.801321], [0.67228, 7.612013, 8.166737], [7.388984, 1.799837, 7.577295], [0.67228, 4.04884, 6.918811], [7.389191, 6.230775, 6.242215], [0.67228, 0.512724, 5.662013], [4.702471, 8.179218, 14.395741]]}}, {"cell": "Σ9(221) tilt boundary with one H", "site": "interstitial, with like sites only 2.69 Å apart, 6 neighbours at 1.91–1.98 Å and the next at 3.29", "energy_from_the_grain_eV": -0.015, "k_mesh": [4, 4, 2], "energy_eV": -615872.0787052735, "stress_GPa": [[-0.2326, -0.0, -0.0], [-0.0, -0.9445, -0.1447], [-0.0, -0.1447, -1.2259]], "total_site_moment_bohr_magnetons": 0.0, "start_made_by": "relaxation in the learned potential PET-OMat", "start_angstrom": {"symbols": ["Rh", "Rh", "Rh", "Rh", "Rh", "Rh", "Rh", "Rh", "Rh", "Rh", "Rh", "Rh", "Rh", "Rh", "Rh", "Rh", "Rh", "Rh", "Rh", "Rh", "Rh", "Rh", "Rh", "Rh", "Rh", "Rh", "Rh", "Rh", "Rh", "Rh", "Rh", "Rh", "Rh", "Rh", "Rh", "Rh", "Rh", "Rh", "Rh", "Rh", "Rh", "Rh", "Rh", "Rh", "Rh", "Rh", "Rh", "Rh", "Rh", "Rh", "Rh", "Rh", "Rh", "Rh", "Rh", "Rh", "Rh", "Rh", "Rh", "Rh", "Rh", "Rh", "Rh", "Rh", "Rh", "Rh", "Rh", "Rh", "Rh", "Rh", "Rh", "Rh", "Rh", "Rh", "Rh", "Rh", "Rh", "Rh", "Rh", "Rh", "Rh", "Rh", "Rh", "Rh", "Rh", "Rh", "Rh", "Rh", "Rh", "Rh", "Rh", "Rh", "Rh", "Rh", "Rh", "Rh", "H"], "cell": [[8.060381, 0.0, 0.0], [0.0, 8.060381, 0.0], [0.0, 0.0, 20.782022]], "positions": [[3.359065, 7.58309, 16.046285], [4.702471, 1.862302, 16.631543], [3.357514, 4.046976, 17.305993], [4.702471, 6.292146, 17.962576], [3.359482, 0.480778, 18.552663], [4.702471, 2.703665, 19.179083], [3.356082, 4.9228, 19.838762], [4.702471, 7.186871, 20.44188], [0.67228, 1.360317, 0.320155], [2.006137, 3.583563, 0.954014], [0.67228, 5.828736, 1.54554], [2.007522, 0.010021, 2.205333], [0.67228, 2.19783, 2.889772], [2.015004, 4.541719, 3.464891], [0.67228, 6.700595, 4.022305], [2.00981, 2.684029, 5.125645], [2.015739, 5.426938, 15.496977], [3.358718, 1.400866, 14.408864], [2.015695, 3.557798, 13.854634], [3.359049, 5.901258, 13.2755], [2.015749, 8.083865, 12.597724], [3.359171, 2.270163, 11.939416], [2.015692, 4.521445, 11.351511], [3.359368, 6.740078, 10.716175], [2.015869, 0.900844, 10.067642], [3.359154, 3.177345, 9.458426], [2.016069, 5.401826, 8.812211], [3.359378, 7.618884, 8.171489], [2.015936, 1.806422, 7.587113], [3.358876, 4.057193, 6.930975], [2.014592, 6.240623, 6.25229], [3.358534, 0.523596, 5.660393], [6.045877, 7.58309, 16.046285], [7.389934, 1.862705, 16.632521], [6.047428, 4.046976, 17.305993], [7.389532, 6.293092, 17.964892], [6.04546, 0.480778, 18.552663], [7.389457, 2.702345, 19.189372], [6.04886, 4.9228, 19.838762], [7.390313, 7.194995, 20.449994], [3.332976, 1.351198, 0.293757], [4.702471, 3.612708, 0.944603], [3.354759, 5.828898, 1.546317], [4.702471, -0.02229, 2.212067], [3.330948, 2.200195, 2.919347], [4.702471, 4.55382, 3.479171], [3.352255, 6.701896, 4.02392], [4.702471, 2.687491, 5.123831], [4.702471, 5.425765, 15.496447], [6.046224, 1.400866, 14.408864], [4.702471, 3.55711, 13.854618], [6.045893, 5.901258, 13.2755], [4.702471, 8.084099, 12.597678], [6.045771, 2.270163, 11.939416], [4.702471, 4.521524, 11.351083], [6.045574, 6.740078, 10.716175], [4.702471, 0.900911, 10.066757], [6.045788, 3.177345, 9.458426], [4.702471, 5.401858, 8.809994], [6.045564, 7.618884, 8.171489], [4.702471, 1.806626, 7.585454], [6.046066, 4.057193, 6.930975], [4.702471, 6.240161, 6.248072], [6.046408, 0.523596, 5.660393], [0.67228, 7.583503, 16.045611], [2.015008, 1.862705, 16.632521], [0.67228, 4.046799, 17.307111], [2.01541, 6.293092, 17.964892], [0.67228, 0.480653, 18.555082], [2.015485, 2.702345, 19.189372], [0.67228, 4.92432, 19.838433], [2.014629, 7.194995, 20.449994], [6.071966, 1.351198, 0.293757], [7.398805, 3.583563, 0.954014], [6.050183, 5.828898, 1.546317], [7.39742, 0.010021, 2.205333], [6.073994, 2.200195, 2.919347], [7.389938, 4.541719, 3.464891], [6.052687, 6.701896, 4.02392], [7.395132, 2.684029, 5.125645], [7.389203, 5.426938, 15.496977], [0.67228, 1.401109, 14.408867], [7.389247, 3.557798, 13.854634], [0.67228, 5.901229, 13.275636], [7.389193, 8.083865, 12.597724], [0.67228, 2.270166, 11.939693], [7.38925, 4.521445, 11.351511], [0.67228, 6.740291, 10.716557], [7.389073, 0.900844, 10.067642], [0.67228, 3.177412, 9.458849], [7.388873, 5.401826, 8.812211], [0.67228, 7.619024, 8.174004], [7.389006, 1.806422, 7.587113], [0.67228, 4.059325, 6.932556], [7.39035, 6.240623, 6.25229], [0.67228, 0.517438, 5.666286], [4.702471, 1.806803, 1.605244]]}, "relaxed_by_dft_angstrom": {"symbols": ["Rh", "Rh", "Rh", "Rh", "Rh", "Rh", "Rh", "Rh", "Rh", "Rh", "Rh", "Rh", "Rh", "Rh", "Rh", "Rh", "Rh", "Rh", "Rh", "Rh", "Rh", "Rh", "Rh", "Rh", "Rh", "Rh", "Rh", "Rh", "Rh", "Rh", "Rh", "Rh", "Rh", "Rh", "Rh", "Rh", "Rh", "Rh", "Rh", "Rh", "Rh", "Rh", "Rh", "Rh", "Rh", "Rh", "Rh", "Rh", "Rh", "Rh", "Rh", "Rh", "Rh", "Rh", "Rh", "Rh", "Rh", "Rh", "Rh", "Rh", "Rh", "Rh", "Rh", "Rh", "Rh", "Rh", "Rh", "Rh", "Rh", "Rh", "Rh", "Rh", "Rh", "Rh", "Rh", "Rh", "Rh", "Rh", "Rh", "Rh", "Rh", "Rh", "Rh", "Rh", "Rh", "Rh", "Rh", "Rh", "Rh", "Rh", "Rh", "Rh", "Rh", "Rh", "Rh", "Rh", "H"], "cell": [[8.060381, 0.0, 0.0], [0.0, 8.060381, 0.0], [0.0, 0.0, 20.782022]], "positions": [[3.358669, 7.582404, 16.044963], [4.702471, 1.860203, 16.630988], [3.357522, 4.044771, 17.305515], [4.702471, 6.290783, 17.960547], [3.358899, 0.478437, 18.551781], [4.702471, 2.700756, 19.178501], [3.355636, 4.921062, 19.837505], [4.702471, 7.183696, 20.440398], [0.67228, 1.357197, 0.319044], [2.006742, 3.580412, 0.950737], [0.67228, 5.824958, 1.543876], [2.004876, 0.007041, 2.205452], [0.67228, 2.195662, 2.892403], [2.015405, 4.536905, 3.458059], [0.67228, 6.694902, 4.024419], [2.009078, 2.6906, 5.128819], [2.015784, 5.42621, 15.497161], [3.358786, 1.402693, 14.409171], [2.015694, 3.55763, 13.854479], [3.358713, 5.902676, 13.276309], [2.015819, 8.084504, 12.598674], [3.359146, 2.271898, 11.939193], [2.015839, 4.522333, 11.351543], [3.359381, 6.741771, 10.717257], [2.015911, 0.90255, 10.068022], [3.35911, 3.178998, 9.457749], [2.016172, 5.405158, 8.812836], [3.35933, 7.622712, 8.170873], [2.016242, 1.809318, 7.58559], [3.35861, 4.063038, 6.9322], [2.015143, 6.245309, 6.252462], [3.358629, 0.527259, 5.654316], [6.046273, 7.582404, 16.044963], [7.39003, 1.860772, 16.632011], [6.04742, 4.044771, 17.305515], [7.389955, 6.291525, 17.964217], [6.046043, 0.478437, 18.551781], [7.389439, 2.698984, 19.188593], [6.049306, 4.921062, 19.837505], [7.390183, 7.193506, 20.449386], [3.337925, 1.347443, 0.295846], [4.702471, 3.606283, 0.940546], [3.354934, 5.825934, 1.544405], [4.702471, -0.023513, 2.210648], [3.327968, 2.196493, 2.924921], [4.702471, 4.549762, 3.470107], [3.351449, 6.694706, 4.023324], [4.702471, 2.696158, 5.125376], [4.702471, 5.424826, 15.496033], [6.046156, 1.402693, 14.409171], [4.702471, 3.556619, 13.85355], [6.046229, 5.902676, 13.276309], [4.702471, 8.08445, 12.59895], [6.045796, 2.271898, 11.939193], [4.702471, 4.522501, 11.35098], [6.045561, 6.741771, 10.717257], [4.702471, 0.902988, 10.066921], [6.045831, 3.178998, 9.457749], [4.702471, 5.40489, 8.809885], [6.045612, 7.622712, 8.170873], [4.702471, 1.809505, 7.583011], [6.046332, 4.063038, 6.9322], [4.702471, 6.246722, 6.24852], [6.046313, 0.527259, 5.654316], [0.67228, 7.582575, 16.044597], [2.014912, 1.860772, 16.632011], [0.67228, 4.042735, 17.304896], [2.014987, 6.291525, 17.964217], [0.67228, 0.478462, 18.554101], [2.015503, 2.698984, 19.188593], [0.67228, 4.922537, 19.835557], [2.014758, 7.193506, 20.449386], [6.067017, 1.347443, 0.295846], [7.3982, 3.580412, 0.950737], [6.050007, 5.825934, 1.544405], [7.400066, 0.007041, 2.205452], [6.076973, 2.196493, 2.924921], [7.389537, 4.536905, 3.458059], [6.053493, 6.694706, 4.023324], [7.395864, 2.6906, 5.128819], [7.389158, 5.42621, 15.497161], [0.67228, 1.402539, 14.40892], [7.389248, 3.55763, 13.854479], [0.67228, 5.902627, 13.276447], [7.389123, 8.084504, 12.598674], [0.67228, 2.271967, 11.939597], [7.389103, 4.522333, 11.351543], [0.67228, 6.742012, 10.718006], [7.389031, 0.90255, 10.068022], [0.67228, 3.179173, 9.458567], [7.38877, 5.405158, 8.812836], [0.67228, 7.622719, 8.173327], [7.3887, 1.809318, 7.58559], [0.67228, 4.065567, 6.935146], [7.389799, 6.245309, 6.252462], [0.67228, 0.521917, 5.662684], [4.702471, 1.810919, 1.653364]]}}, {"cell": "clean Σ5(100) twist boundary", "k_mesh": [4, 4, 2], "energy_eV": -641516.1895458375, "stress_GPa": [[0.8023, 0.0, -0.0], [0.0, 0.8023, -0.0], [-0.0, -0.0, -0.1472]], "total_site_moment_bohr_magnetons": 0.0, "start_made_by": "relaxation in the learned potential PET-OMat", "start_angstrom": {"symbols": ["Rh", "Rh", "Rh", "Rh", "Rh", "Rh", "Rh", "Rh", "Rh", "Rh", "Rh", "Rh", "Rh", "Rh", "Rh", "Rh", "Rh", "Rh", "Rh", "Rh", "Rh", "Rh", "Rh", "Rh", "Rh", "Rh", "Rh", "Rh", "Rh", "Rh", "Rh", "Rh", "Rh", "Rh", "Rh", "Rh", "Rh", "Rh", "Rh", "Rh", "Rh", "Rh", "Rh", "Rh", "Rh", "Rh", "Rh", "Rh", "Rh", "Rh", "Rh", "Rh", "Rh", "Rh", "Rh", "Rh", "Rh", "Rh", "Rh", "Rh", "Rh", "Rh", "Rh", "Rh", "Rh", "Rh", "Rh", "Rh", "Rh", "Rh", "Rh", "Rh", "Rh", "Rh", "Rh", "Rh", "Rh", "Rh", "Rh", "Rh", "Rh", "Rh", "Rh", "Rh", "Rh", "Rh", "Rh", "Rh", "Rh", "Rh", "Rh", "Rh", "Rh", "Rh", "Rh", "Rh", "Rh", "Rh", "Rh", "Rh"], "cell": [[8.060381, -2.686794, 0.0], [2.686794, 8.060381, 0.0], [0.0, 0.0, 19.503282]], "positions": [[8.083359, 2.701958, 15.791338], [2.668111, 2.695696, 15.791338], [2.692072, 5.36479, 15.791338], [8.062528, -2.67476, 15.519738], [8.059397, 0.032864, 15.791338], [9.422802, 4.045449, 17.599945], [4.035563, 4.025347, 17.599945], [6.715907, 1.372307, 17.599945], [1.328668, 1.352205, 17.599945], [1.345544, 4.042224, 17.627482], [0.002148, 0.012033, 0.010569], [8.048191, 0.004111, 0.010569], [8.054606, 2.713164, 0.010569], [2.696864, 2.68449, 0.010569], [2.703279, 5.393543, 0.010569], [1.328668, 1.352205, 1.924476], [1.345544, 4.042224, 1.896938], [9.422802, 4.045449, 1.924476], [4.035563, 4.025347, 1.924476], [6.715907, 1.372307, 1.924476], [2.668111, 2.695696, 3.733082], [2.692072, 5.36479, 3.733082], [5.375735, 2.698827, 4.004682], [8.059397, 0.032864, 3.733082], [8.083359, 2.701958, 3.733082], [2.972624, 6.206444, 13.484723], [7.778846, -0.80879, 13.484723], [7.241705, 2.98251, 13.484723], [9.405925, 1.35543, 13.756323], [3.509765, 2.415144, 13.484723], [7.537876, 1.098317, 11.676117], [1.602657, 2.174174, 11.676117], [9.148812, 3.22348, 11.676117], [3.213594, 4.299337, 11.676117], [5.375735, 2.698827, 11.64858], [9.405925, 1.35543, 9.76221], [3.480039, 2.423431, 9.76221], [2.964337, 6.176718, 9.76221], [7.787133, -0.779064, 9.76221], [7.271431, 2.974223, 9.76221], [3.213594, 4.299337, 7.848304], [8.062528, -2.67476, 7.875841], [7.537876, 1.098317, 7.848304], [1.602657, 2.174174, 7.848304], [9.148812, 3.22348, 7.848304], [7.778846, -0.80879, 6.039697], [7.241705, 2.98251, 6.039697], [9.405925, 1.35543, 5.768097], [3.509765, 2.415144, 6.039697], [2.972624, 6.206444, 6.039697], [2.709772, 0.015165, 15.791338], [8.041698, 5.382489, 15.791338], [5.378866, -0.008797, 15.791338], [5.375735, 2.698827, 15.519738], [5.372603, 5.406451, 15.791338], [4.049214, 1.358655, 17.599945], [6.722357, -1.34824, 17.599945], [4.029113, 6.745894, 17.599945], [6.702255, 4.038999, 17.599945], [4.032338, -1.331364, 17.627482], [5.375735, 2.698827, 0.010569], [5.361397, 5.377698, 0.010569], [2.681018, 0.026371, 0.010569], [8.070451, 5.371283, 0.010569], [5.390072, 0.019956, 0.010569], [6.702255, 4.038999, 1.924476], [4.032338, -1.331364, 1.896938], [4.049214, 1.358655, 1.924476], [6.722357, -1.34824, 1.924476], [4.029113, 6.745894, 1.924476], [8.041698, 5.382489, 3.733082], [5.378866, -0.008797, 3.733082], [8.062528, -2.67476, 4.004682], [5.372603, 5.406451, 3.733082], [2.709772, 0.015165, 3.733082], [5.659418, 0.832857, 13.484723], [5.092052, 4.564797, 13.484723], [1.868117, 0.295716, 13.484723], [4.032338, -1.331364, 13.756323], [8.883352, 5.101938, 13.484723], [4.851082, 6.471904, 11.676117], [6.976245, 4.860968, 11.676117], [3.775225, 0.536686, 11.676117], [5.900388, -1.07425, 11.676117], [8.062528, -2.67476, 11.64858], [4.032338, -1.331364, 9.76221], [8.853626, 5.110225, 9.76221], [5.65113, 0.803131, 9.76221], [5.100339, 4.594523, 9.76221], [1.897844, 0.287429, 9.76221], [5.900388, -1.07425, 7.848304], [5.375735, 2.698827, 7.875841], [4.851082, 6.471904, 7.848304], [6.976245, 4.860968, 7.848304], [3.775225, 0.536686, 7.848304], [5.092052, 4.564797, 6.039697], [1.868117, 0.295716, 6.039697], [4.032338, -1.331364, 5.768097], [8.883352, 5.101938, 6.039697], [5.659418, 0.832857, 6.039697]]}, "relaxed_by_dft_angstrom": {"symbols": ["Rh", "Rh", "Rh", "Rh", "Rh", "Rh", "Rh", "Rh", "Rh", "Rh", "Rh", "Rh", "Rh", "Rh", "Rh", "Rh", "Rh", "Rh", "Rh", "Rh", "Rh", "Rh", "Rh", "Rh", "Rh", "Rh", "Rh", "Rh", "Rh", "Rh", "Rh", "Rh", "Rh", "Rh", "Rh", "Rh", "Rh", "Rh", "Rh", "Rh", "Rh", "Rh", "Rh", "Rh", "Rh", "Rh", "Rh", "Rh", "Rh", "Rh", "Rh", "Rh", "Rh", "Rh", "Rh", "Rh", "Rh", "Rh", "Rh", "Rh", "Rh", "Rh", "Rh", "Rh", "Rh", "Rh", "Rh", "Rh", "Rh", "Rh", "Rh", "Rh", "Rh", "Rh", "Rh", "Rh", "Rh", "Rh", "Rh", "Rh", "Rh", "Rh", "Rh", "Rh", "Rh", "Rh", "Rh", "Rh", "Rh", "Rh", "Rh", "Rh", "Rh", "Rh", "Rh", "Rh", "Rh", "Rh", "Rh", "Rh"], "cell": [[8.060381, -2.686794, 0.0], [2.686794, 8.060381, 0.0], [0.0, 0.0, 19.503282]], "positions": [[8.09272, 2.694908, 15.78222], [2.65875, 2.702746, 15.78222], [2.685023, 5.35543, 15.78222], [8.062528, -2.674761, 15.528626], [8.066447, 0.042224, 15.78222], [9.417969, 4.045945, 17.601695], [4.03606, 4.030181, 17.601695], [6.71541, 1.367473, 17.601695], [1.333501, 1.351709, 17.601695], [1.345544, 4.042224, 17.639641], [0.002147, 0.012033, 0.010569], [8.04953, 7.3e-05, 0.010569], [8.050569, 2.711825, 0.010569], [2.700901, 2.685829, 0.010569], [2.701939, 5.397581, 0.010569], [1.333501, 1.351709, 1.922726], [1.345544, 4.042224, 1.884779], [9.417969, 4.045945, 1.922726], [4.03606, 4.030181, 1.922726], [6.71541, 1.367473, 1.922726], [2.65875, 2.702746, 3.7422], [2.685023, 5.35543, 3.7422], [5.375735, 2.698827, 3.995795], [8.066447, 0.042224, 3.7422], [8.09272, 2.694908, 3.7422], [2.9726, 6.218163, 13.493841], [7.778869, -0.820509, 13.493841], [7.229986, 2.982486, 13.493841], [9.405925, 1.35543, 13.747436], [3.521483, 2.415168, 13.493841], [7.535373, 1.094152, 11.674367], [1.606822, 2.171672, 11.674367], [9.144648, 3.225982, 11.674367], [3.216097, 4.303502, 11.674367], [5.375735, 2.698827, 11.63642], [9.405925, 1.35543, 9.76221], [3.477612, 2.426925, 9.76221], [2.960843, 6.174292, 9.76221], [7.790626, -0.776638, 9.76221], [7.273857, 2.970729, 9.76221], [3.216097, 4.303502, 7.850054], [8.062528, -2.674761, 7.888], [7.535373, 1.094152, 7.850054], [1.606822, 2.171672, 7.850054], [9.144648, 3.225982, 7.850054], [7.778869, -0.820509, 6.030579], [7.229986, 2.982486, 6.030579], [9.405925, 1.35543, 5.776985], [3.521483, 2.415168, 6.030579], [2.9726, 6.218163, 6.030579], [2.719132, 0.008115, 15.78222], [8.032337, 5.389539, 15.78222], [5.371816, -0.018158, 15.78222], [5.375735, 2.698827, 15.528626], [5.379654, 5.415812, 15.78222], [4.044381, 1.359152, 17.601695], [6.722853, -1.343407, 17.601695], [4.028616, 6.741061, 17.601695], [6.707088, 4.038502, 17.601695], [4.032338, -1.331364, 17.639641], [5.375735, 2.698827, 0.010569], [5.362737, 5.373661, 0.010569], [2.676981, 0.025032, 0.010569], [8.074489, 5.372622, 0.010569], [5.388733, 0.023993, 0.010569], [6.707088, 4.038502, 1.922726], [4.032338, -1.331364, 1.884779], [4.044381, 1.359152, 1.922726], [6.722853, -1.343407, 1.922726], [4.028616, 6.741061, 1.922726], [8.032337, 5.389539, 3.7422], [5.371816, -0.018158, 3.7422], [8.062528, -2.674761, 3.995795], [5.379654, 5.415812, 3.7422], [2.719132, 0.008115, 3.7422], [5.659394, 0.844576, 13.493841], [5.092076, 4.553078, 13.493841], [1.856399, 0.295693, 13.493841], [4.032338, -1.331364, 13.747436], [8.895071, 5.101961, 13.493841], [4.84858, 6.46774, 11.674367], [6.98041, 4.858465, 11.674367], [3.77106, 0.539189, 11.674367], [5.90289, -1.070086, 11.674367], [8.062528, -2.674761, 11.63642], [4.032338, -1.331364, 9.76221], [8.8512, 5.113719, 9.76221], [5.647637, 0.800705, 9.76221], [5.103833, 4.596949, 9.76221], [1.90027, 0.283935, 9.76221], [5.90289, -1.070086, 7.850054], [5.375735, 2.698827, 7.888], [4.84858, 6.46774, 7.850054], [6.98041, 4.858465, 7.850054], [3.77106, 0.539189, 7.850054], [5.092076, 4.553078, 6.030579], [1.856399, 0.295693, 6.030579], [4.032338, -1.331364, 5.776985], [8.895071, 5.101961, 6.030579], [5.659394, 0.844576, 6.030579]]}}, {"cell": "Σ5(100) twist boundary with one H", "site": "interstitial, 4 neighbours at 1.82–1.83 Å and the next at 3.12", "energy_from_the_grain_eV": -0.291, "k_mesh": [4, 4, 2], "energy_eV": -641532.1516456421, "stress_GPa": [[0.4394, -0.0641, 0.0046], [-0.0641, 0.2685, 0.0137], [0.0046, 0.0137, -0.793]], "total_site_moment_bohr_magnetons": 0.0, "start_made_by": "relaxation in the learned potential PET-OMat", "start_angstrom": {"symbols": ["Rh", "Rh", "Rh", "Rh", "Rh", "Rh", "Rh", "Rh", "Rh", "Rh", "Rh", "Rh", "Rh", "Rh", "Rh", "Rh", "Rh", "Rh", "Rh", "Rh", "Rh", "Rh", "Rh", "Rh", "Rh", "Rh", "Rh", "Rh", "Rh", "Rh", "Rh", "Rh", "Rh", "Rh", "Rh", "Rh", "Rh", "Rh", "Rh", "Rh", "Rh", "Rh", "Rh", "Rh", "Rh", "Rh", "Rh", "Rh", "Rh", "Rh", "Rh", "Rh", "Rh", "Rh", "Rh", "Rh", "Rh", "Rh", "Rh", "Rh", "Rh", "Rh", "Rh", "Rh", "Rh", "Rh", "Rh", "Rh", "Rh", "Rh", "Rh", "Rh", "Rh", "Rh", "Rh", "Rh", "Rh", "Rh", "Rh", "Rh", "Rh", "Rh", "Rh", "Rh", "Rh", "Rh", "Rh", "Rh", "Rh", "Rh", "Rh", "Rh", "Rh", "Rh", "Rh", "Rh", "Rh", "Rh", "Rh", "Rh", "H"], "cell": [[8.060381, -2.686794, 0.0], [2.686794, 8.060381, 0.0], [0.0, 0.0, 19.503282]], "positions": [[8.095569, 2.698272, 15.784292], [2.660258, 2.706242, 15.785428], [2.687488, 5.358055, 15.7851], [8.064602, -2.671603, 15.532774], [8.068432, 0.045543, 15.784863], [9.421136, 4.050338, 17.600705], [4.038898, 4.033737, 17.602035], [6.717997, 1.371697, 17.602227], [1.335782, 1.355573, 17.602303], [1.347168, 4.045751, 17.639835], [0.004079, 0.017006, 0.010291], [8.051771, 0.004834, 0.011305], [8.051727, 2.717722, 0.007107], [2.702546, 2.689554, 0.010007], [2.702405, 5.401489, 0.005154], [1.32876, 1.35524, 1.916199], [1.343321, 4.052564, 1.877342], [9.418793, 4.051465, 1.921108], [4.045965, 4.043272, 1.907951], [6.717993, 1.3726, 1.923655], [2.663892, 2.750245, 3.713607], [2.687271, 5.368435, 3.741281], [5.38286, 2.703841, 3.998047], [8.068205, 0.049055, 3.745878], [8.09297, 2.700819, 3.744171], [2.975013, 6.220634, 13.499693], [7.780483, -0.818305, 13.49993], [7.230659, 2.98372, 13.500106], [9.407707, 1.35771, 13.75202], [3.523281, 2.415628, 13.500021], [7.536961, 1.095092, 11.681963], [1.608345, 2.173263, 11.682491], [9.146562, 3.226618, 11.684089], [3.216872, 4.304035, 11.683446], [5.377167, 2.699144, 11.645196], [9.406504, 1.356343, 9.77122], [3.479296, 2.426684, 9.77136], [2.960888, 6.176936, 9.776356], [7.791579, -0.775742, 9.770206], [7.276965, 2.972021, 9.774389], [3.216831, 4.313091, 7.871565], [8.056562, -2.675649, 7.904169], [7.537043, 1.095428, 7.857599], [1.602928, 2.177742, 7.865313], [9.144011, 3.227122, 7.860404], [7.778194, -0.820979, 6.035633], [7.233939, 2.98275, 6.037468], [9.400663, 1.360825, 5.782677], [3.54575, 2.447126, 6.063918], [2.968611, 6.212461, 6.04023], [2.722311, 0.012718, 15.784772], [8.034152, 5.394198, 15.784687], [5.374568, -0.014093, 15.785362], [5.376934, 2.702581, 15.532599], [5.38165, 5.42059, 15.784538], [4.047668, 1.363612, 17.602232], [6.725576, -1.339061, 17.60283], [4.030933, 6.74622, 17.601347], [6.709467, 4.042534, 17.60048], [4.03531, -1.326426, 17.639597], [5.378831, 2.702635, 0.009951], [5.367924, 5.379306, 0.004971], [2.68049, 0.030264, 0.010151], [8.078218, 5.375774, 0.007122], [5.391566, 0.027969, 0.010837], [6.711693, 4.04224, 1.921311], [4.039734, -1.331936, 1.877896], [4.054435, 1.364825, 1.915949], [6.72544, -1.339379, 1.923913], [4.025466, 6.739, 1.909946], [8.037358, 5.393007, 3.744043], [5.375143, -0.014997, 3.745399], [8.057099, -2.669869, 3.998835], [5.382541, 5.41365, 3.742292], [2.721387, -0.025962, 3.717593], [5.661173, 0.845723, 13.499431], [5.092823, 4.554108, 13.500255], [1.857524, 0.298041, 13.499365], [4.033061, -1.329035, 13.752195], [8.897349, 5.10361, 13.500501], [4.850733, 6.469242, 11.682758], [6.98191, 4.859862, 11.684314], [3.773031, 0.539699, 11.682562], [5.904441, -1.068967, 11.682566], [8.063728, -2.672506, 11.644958], [4.034546, -1.330218, 9.77156], [8.850605, 5.114357, 9.774404], [5.649535, 0.801874, 9.770673], [5.106613, 4.595371, 9.776539], [1.901368, 0.286017, 9.771504], [5.903896, -1.069687, 7.857857], [5.384012, 2.700898, 7.903615], [4.850666, 6.457374, 7.873561], [6.983867, 4.85876, 7.8602], [3.777717, 0.534669, 7.865563], [5.0977, 4.559126, 6.039219], [1.83403, 0.260658, 6.067903], [4.037046, -1.333599, 5.783465], [8.893742, 5.103132, 6.03734], [5.662176, 0.846102, 6.036112], [2.651663, 1.371217, 4.890755]]}, "relaxed_by_dft_angstrom": {"symbols": ["Rh", "Rh", "Rh", "Rh", "Rh", "Rh", "Rh", "Rh", "Rh", "Rh", "Rh", "Rh", "Rh", "Rh", "Rh", "Rh", "Rh", "Rh", "Rh", "Rh", "Rh", "Rh", "Rh", "Rh", "Rh", "Rh", "Rh", "Rh", "Rh", "Rh", "Rh", "Rh", "Rh", "Rh", "Rh", "Rh", "Rh", "Rh", "Rh", "Rh", "Rh", "Rh", "Rh", "Rh", "Rh", "Rh", "Rh", "Rh", "Rh", "Rh", "Rh", "Rh", "Rh", "Rh", "Rh", "Rh", "Rh", "Rh", "Rh", "Rh", "Rh", "Rh", "Rh", "Rh", "Rh", "Rh", "Rh", "Rh", "Rh", "Rh", "Rh", "Rh", "Rh", "Rh", "Rh", "Rh", "Rh", "Rh", "Rh", "Rh", "Rh", "Rh", "Rh", "Rh", "Rh", "Rh", "Rh", "Rh", "Rh", "Rh", "Rh", "Rh", "Rh", "Rh", "Rh", "Rh", "Rh", "Rh", "Rh", "Rh", "H"], "cell": [[8.060381, -2.686794, 0.0], [2.686794, 8.060381, 0.0], [0.0, 0.0, 19.503282]], "positions": [[8.094469, 2.699625, 15.783998], [2.661385, 2.706651, 15.785622], [2.687961, 5.359659, 15.785046], [8.065808, -2.670597, 15.535216], [8.067987, 0.044715, 15.785051], [9.421747, 4.050247, 17.600366], [4.038221, 4.034104, 17.601884], [6.718077, 1.372577, 17.602868], [1.335293, 1.356939, 17.602554], [1.347287, 4.046171, 17.63867], [0.003271, 0.017784, 0.010555], [8.051296, 0.005747, 0.011342], [8.051657, 2.7186, 0.006836], [2.702963, 2.690481, 0.009775], [2.701397, 5.402094, 0.003599], [1.329335, 1.357049, 1.913317], [1.344392, 4.054859, 1.877548], [9.418957, 4.052171, 1.921366], [4.043735, 4.043825, 1.906289], [6.718909, 1.374, 1.923071], [2.66772, 2.749921, 3.709278], [2.689365, 5.370811, 3.741061], [5.383231, 2.701478, 3.996581], [8.06759, 0.049122, 3.745783], [8.094515, 2.701776, 3.744941], [2.97443, 6.219067, 13.499747], [7.780623, -0.817376, 13.499742], [7.231395, 2.98209, 13.500061], [9.408068, 1.356182, 13.749577], [3.521695, 2.414538, 13.500076], [7.536679, 1.094986, 11.681676], [1.607134, 2.172462, 11.682239], [9.147106, 3.226324, 11.684427], [3.216988, 4.30294, 11.683277], [5.37639, 2.698041, 11.646259], [9.40539, 1.356206, 9.770956], [3.478612, 2.426723, 9.77177], [2.959718, 6.177057, 9.777912], [7.790651, -0.776186, 9.770169], [7.276698, 2.971752, 9.774615], [3.218139, 4.313171, 7.874091], [8.056042, -2.678127, 7.903963], [7.536466, 1.096339, 7.858729], [1.602302, 2.175949, 7.868194], [9.14372, 3.226459, 7.860145], [7.777661, -0.820663, 6.035728], [7.232268, 2.983217, 6.037411], [9.401223, 1.358898, 5.785412], [3.541577, 2.451146, 6.070417], [2.968862, 6.209303, 6.04045], [2.721696, 0.014542, 15.784717], [8.035719, 5.395061, 15.784733], [5.375395, -0.01138, 15.786022], [5.376853, 2.702638, 15.535244], [5.381629, 5.420857, 15.784082], [4.047787, 1.363905, 17.602629], [6.725414, -1.338807, 17.603117], [4.031683, 6.747026, 17.601517], [6.708462, 4.04413, 17.600139], [4.03535, -1.325078, 17.638534], [5.380169, 2.703535, 0.010539], [5.369037, 5.379882, 0.003434], [2.679919, 0.030644, 0.009742], [8.078164, 5.37615, 0.006896], [5.392218, 0.028572, 0.011484], [6.711066, 4.042675, 1.92165], [4.037942, -1.332902, 1.878386], [4.053632, 1.36439, 1.913526], [6.724432, -1.339762, 1.922782], [4.026466, 6.73815, 1.90742], [8.035741, 5.393636, 3.7441], [5.375605, -0.014968, 3.744842], [8.058702, -2.668663, 3.996099], [5.380052, 5.410528, 3.74231], [2.715637, -0.026674, 3.711094], [5.660207, 0.843056, 13.498771], [5.092645, 4.553907, 13.500711], [1.85818, 0.297038, 13.499171], [4.032963, -1.329033, 13.749549], [8.895657, 5.103189, 13.500795], [4.849971, 6.469355, 11.682909], [6.980148, 4.859189, 11.684655], [3.77295, 0.539393, 11.682164], [5.903978, -1.069719, 11.681925], [8.063571, -2.672914, 11.646123], [4.035077, -1.33174, 9.770972], [8.850022, 5.113696, 9.774675], [5.649694, 0.801, 9.770027], [5.107157, 4.594242, 9.778077], [1.901145, 0.285027, 9.771737], [5.90379, -1.071357, 7.85844], [5.383159, 2.702746, 7.903126], [4.84855, 6.45827, 7.875222], [6.983105, 4.85879, 7.859861], [3.777334, 0.535498, 7.867986], [5.097582, 4.563117, 6.039201], [1.837287, 0.258621, 6.072234], [4.038761, -1.331932, 5.78493], [8.894404, 5.10144, 6.036571], [5.662528, 0.8458, 6.036669], [2.668509, 1.365602, 4.890756]]}}, {"cell": "Σ5(100) twist boundary with one H", "site": "interstitial, with like sites only 2.18 Å apart, 4 neighbours at 1.78–2.03 Å and the next at 2.46", "energy_from_the_grain_eV": -0.262, "k_mesh": [4, 4, 2], "energy_eV": -641532.1250962202, "stress_GPa": [[0.3935, -0.0097, 0.0107], [-0.0097, 0.4446, -0.0318], [0.0107, -0.0318, -0.626]], "total_site_moment_bohr_magnetons": 0.0, "start_made_by": "relaxation in the learned potential PET-OMat", "start_angstrom": {"symbols": ["Rh", "Rh", "Rh", "Rh", "Rh", "Rh", "Rh", "Rh", "Rh", "Rh", "Rh", "Rh", "Rh", "Rh", "Rh", "Rh", "Rh", "Rh", "Rh", "Rh", "Rh", "Rh", "Rh", "Rh", "Rh", "Rh", "Rh", "Rh", "Rh", "Rh", "Rh", "Rh", "Rh", "Rh", "Rh", "Rh", "Rh", "Rh", "Rh", "Rh", "Rh", "Rh", "Rh", "Rh", "Rh", "Rh", "Rh", "Rh", "Rh", "Rh", "Rh", "Rh", "Rh", "Rh", "Rh", "Rh", "Rh", "Rh", "Rh", "Rh", "Rh", "Rh", "Rh", "Rh", "Rh", "Rh", "Rh", "Rh", "Rh", "Rh", "Rh", "Rh", "Rh", "Rh", "Rh", "Rh", "Rh", "Rh", "Rh", "Rh", "Rh", "Rh", "Rh", "Rh", "Rh", "Rh", "Rh", "Rh", "Rh", "Rh", "Rh", "Rh", "Rh", "Rh", "Rh", "Rh", "Rh", "Rh", "Rh", "Rh", "H"], "cell": [[8.060381, -2.686794, 0.0], [2.686794, 8.060381, 0.0], [0.0, 0.0, 19.503282]], "positions": [[8.102236, 2.687203, 15.781248], [2.666907, 2.695075, 15.783825], [2.695067, 5.347799, 15.78018], [8.068517, -2.680054, 15.530295], [8.075736, 0.034863, 15.784035], [9.427731, 4.038396, 17.599707], [4.046202, 4.023307, 17.600879], [6.725462, 1.359384, 17.59994], [1.342356, 1.343594, 17.600772], [1.356072, 4.034811, 17.63849], [0.012383, 0.003435, 0.008766], [8.059805, -0.007318, 0.00917], [8.06083, 2.703182, 0.007204], [2.7116, 2.677466, 0.007685], [2.711488, 5.390068, 0.008175], [1.345843, 1.347715, 1.916612], [1.356785, 4.033653, 1.881843], [9.423639, 4.034492, 1.917272], [4.047623, 4.018946, 1.917814], [6.726513, 1.359133, 1.918788], [2.671512, 2.691582, 3.740498], [2.690462, 5.331584, 3.735842], [5.383643, 2.692586, 3.997003], [8.078475, 0.041321, 3.741438], [8.098863, 2.686026, 3.742341], [2.968644, 6.22345, 13.495619], [7.775085, -0.81638, 13.496717], [7.226576, 2.988345, 13.499374], [9.405233, 1.357729, 13.749772], [3.518349, 2.419407, 13.493964], [7.531413, 1.099008, 11.680538], [1.603421, 2.176445, 11.679249], [9.141262, 3.231235, 11.679216], [3.211227, 4.308032, 11.679222], [5.372058, 2.704982, 11.64125], [9.399862, 1.363949, 9.770933], [3.473457, 2.433406, 9.768015], [2.957354, 6.181414, 9.767394], [7.786471, -0.769853, 9.767145], [7.266353, 2.974986, 9.772089], [3.211639, 4.310315, 7.858716], [8.054274, -2.667133, 7.896056], [7.529286, 1.100088, 7.856115], [1.600951, 2.185955, 7.861342], [9.130053, 3.231473, 7.863856], [7.770602, -0.810925, 6.036838], [7.227414, 2.986239, 6.030594], [9.400625, 1.357352, 5.777828], [3.519583, 2.424844, 6.037301], [2.953997, 6.202962, 6.047666], [2.727797, 0.000654, 15.78128], [8.040507, 5.381644, 15.783632], [5.381298, -0.026049, 15.780147], [5.381452, 2.693833, 15.529945], [5.388963, 5.409006, 15.784173], [4.053617, 1.352367, 17.598949], [6.732635, -1.351146, 17.600347], [4.038382, 6.733768, 17.600685], [6.716522, 4.030534, 17.600696], [4.042418, -1.338632, 17.638342], [5.386565, 2.68996, 0.006324], [5.372713, 5.366849, 0.009788], [2.687696, 0.017476, 0.008853], [8.085198, 5.364433, 0.007111], [5.398527, 0.01757, 0.00634], [6.718111, 4.027382, 1.916936], [4.047523, -1.341449, 1.879266], [4.057983, 1.351716, 1.916035], [6.732797, -1.350452, 1.917081], [4.03976, 6.728119, 1.914196], [8.038483, 5.378155, 3.740004], [5.388372, -0.025458, 3.742594], [8.03559, -2.657759, 3.967409], [5.396067, 5.397116, 3.733538], [2.755262, 0.003934, 3.734791], [5.655379, 0.849305, 13.496007], [5.087161, 4.557426, 13.496792], [1.853154, 0.300644, 13.498575], [4.031087, -1.329334, 13.749417], [8.892673, 5.107366, 13.494204], [4.844183, 6.473006, 11.678856], [6.976809, 4.863975, 11.679849], [3.768049, 0.543149, 11.678865], [5.898449, -1.065457, 11.678452], [8.059178, -2.668323, 11.640696], [4.027895, -1.32505, 9.768234], [8.847624, 5.118794, 9.768039], [5.643133, 0.807609, 9.767828], [5.099876, 4.602947, 9.76811], [1.896027, 0.289887, 9.767013], [5.896714, -1.063192, 7.856261], [5.372856, 2.705802, 7.893249], [4.850568, 6.467487, 7.86176], [6.976817, 4.861704, 7.856867], [3.769665, 0.547706, 7.860144], [5.093519, 4.557955, 6.034001], [1.868639, 0.319653, 6.05556], [4.041379, -1.331743, 5.779032], [8.882351, 5.111295, 6.041399], [5.653866, 0.850591, 6.033452], [3.968734, 7.155946, 4.777355]]}, "relaxed_by_dft_angstrom": {"symbols": ["Rh", "Rh", "Rh", "Rh", "Rh", "Rh", "Rh", "Rh", "Rh", "Rh", "Rh", "Rh", "Rh", "Rh", "Rh", "Rh", "Rh", "Rh", "Rh", "Rh", "Rh", "Rh", "Rh", "Rh", "Rh", "Rh", "Rh", "Rh", "Rh", "Rh", "Rh", "Rh", "Rh", "Rh", "Rh", "Rh", "Rh", "Rh", "Rh", "Rh", "Rh", "Rh", "Rh", "Rh", "Rh", "Rh", "Rh", "Rh", "Rh", "Rh", "Rh", "Rh", "Rh", "Rh", "Rh", "Rh", "Rh", "Rh", "Rh", "Rh", "Rh", "Rh", "Rh", "Rh", "Rh", "Rh", "Rh", "Rh", "Rh", "Rh", "Rh", "Rh", "Rh", "Rh", "Rh", "Rh", "Rh", "Rh", "Rh", "Rh", "Rh", "Rh", "Rh", "Rh", "Rh", "Rh", "Rh", "Rh", "Rh", "Rh", "Rh", "Rh", "Rh", "Rh", "Rh", "Rh", "Rh", "Rh", "Rh", "Rh", "H"], "cell": [[8.060381, -2.686794, 0.0], [2.686794, 8.060381, 0.0], [0.0, 0.0, 19.503282]], "positions": [[8.100932, 2.686608, 15.781561], [2.667559, 2.694131, 15.784227], [2.696186, 5.347881, 15.779859], [8.069457, -2.680273, 15.533452], [8.076552, 0.03353, 15.78469], [9.428297, 4.037034, 17.598917], [4.045101, 4.022401, 17.600276], [6.725514, 1.359415, 17.600176], [1.341354, 1.344173, 17.601136], [1.356553, 4.034502, 17.638153], [0.011859, 0.003113, 0.008021], [8.057868, -0.007651, 0.00873], [8.060266, 2.70242, 0.00633], [2.711257, 2.677319, 0.007428], [2.710637, 5.389104, 0.008114], [1.344051, 1.347983, 1.913797], [1.355362, 4.035812, 1.883658], [9.421463, 4.034785, 1.913769], [4.04643, 4.016572, 1.916248], [6.725124, 1.359287, 1.919344], [2.669857, 2.689425, 3.741057], [2.689121, 5.328654, 3.736061], [5.383379, 2.691314, 3.996821], [8.0782, 0.042269, 3.739819], [8.096646, 2.6902, 3.742788], [2.968526, 6.223496, 13.496533], [7.775402, -0.814652, 13.497203], [7.228669, 2.988265, 13.499911], [9.406188, 1.358597, 13.745645], [3.517865, 2.419912, 13.49414], [7.53285, 1.099806, 11.681146], [1.603364, 2.176568, 11.678807], [9.142226, 3.232414, 11.679075], [3.212044, 4.308089, 11.679235], [5.372806, 2.705164, 11.642412], [9.400639, 1.364051, 9.770873], [3.473899, 2.432458, 9.768704], [2.957884, 6.181223, 9.768037], [7.787907, -0.770695, 9.76671], [7.266203, 2.975266, 9.773312], [3.214144, 4.309493, 7.861125], [8.058136, -2.668805, 7.89453], [7.530942, 1.100087, 7.855778], [1.602002, 2.184069, 7.86096], [9.133059, 3.231514, 7.865794], [7.770695, -0.810291, 6.035876], [7.231912, 2.985447, 6.032085], [9.404216, 1.354935, 5.780567], [3.523045, 2.427284, 6.039113], [2.953912, 6.196731, 6.050073], [2.725993, 0.000661, 15.781712], [8.041362, 5.380891, 15.783827], [5.381883, -0.02518, 15.780313], [5.382727, 2.694189, 15.53302], [5.389799, 5.408529, 15.784831], [4.053044, 1.351358, 17.598905], [6.731155, -1.352252, 17.599506], [4.038611, 6.733759, 17.600478], [6.715995, 4.03096, 17.601214], [4.042488, -1.339217, 17.637797], [5.386973, 2.689213, 0.005435], [5.372263, 5.365277, 0.008525], [2.686443, 0.016927, 0.008503], [8.085579, 5.364723, 0.006557], [5.396883, 0.017799, 0.006124], [6.716392, 4.027322, 1.915247], [4.044572, -1.340046, 1.878455], [4.055163, 1.349939, 1.915976], [6.733087, -1.352165, 1.916934], [4.038228, 6.727887, 1.910646], [8.033711, 5.378828, 3.73804], [5.389734, -0.025721, 3.742306], [8.023842, -2.650711, 3.969845], [5.392675, 5.391868, 3.731139], [2.754541, 0.004016, 3.734728], [5.655434, 0.848915, 13.496805], [5.087043, 4.559108, 13.49775], [1.855573, 0.300641, 13.498873], [4.0314, -1.328524, 13.745715], [8.89258, 5.108539, 13.494102], [4.844958, 6.473735, 11.679499], [6.976425, 4.864713, 11.68035], [3.768986, 0.543091, 11.679018], [5.899774, -1.065306, 11.677476], [8.060483, -2.667646, 11.641934], [4.029569, -1.325711, 9.767781], [8.84884, 5.11885, 9.76828], [5.645225, 0.807549, 9.768272], [5.100234, 4.601755, 9.769421], [1.896836, 0.289641, 9.76719], [5.89997, -1.063483, 7.857667], [5.375479, 2.705001, 7.893261], [4.85068, 6.469161, 7.864168], [6.97841, 4.861677, 7.85792], [3.771917, 0.547851, 7.862376], [5.097502, 4.558975, 6.034858], [1.877537, 0.32308, 6.057267], [4.046133, -1.334278, 5.783433], [8.884026, 5.107974, 6.039932], [5.654192, 0.850166, 6.033982], [3.941055, 7.173529, 4.765639]]}}, {"cell": "Σ5(100) twist boundary with one H", "site": "interstitial, 6 neighbours at 1.77–2.25 Å and the next at 3.34", "energy_from_the_grain_eV": -0.152, "k_mesh": [4, 4, 2], "energy_eV": -641532.0139186957, "stress_GPa": [[0.3257, 0.0, 0.0], [0.0, 0.3257, -0.0], [0.0, -0.0, -0.6798]], "total_site_moment_bohr_magnetons": 0.0, "start_made_by": "relaxation in the learned potential PET-OMat", "start_angstrom": {"symbols": ["Rh", "Rh", "Rh", "Rh", "Rh", "Rh", "Rh", "Rh", "Rh", "Rh", "Rh", "Rh", "Rh", "Rh", "Rh", "Rh", "Rh", "Rh", "Rh", "Rh", "Rh", "Rh", "Rh", "Rh", "Rh", "Rh", "Rh", "Rh", "Rh", "Rh", "Rh", "Rh", "Rh", "Rh", "Rh", "Rh", "Rh", "Rh", "Rh", "Rh", "Rh", "Rh", "Rh", "Rh", "Rh", "Rh", "Rh", "Rh", "Rh", "Rh", "Rh", "Rh", "Rh", "Rh", "Rh", "Rh", "Rh", "Rh", "Rh", "Rh", "Rh", "Rh", "Rh", "Rh", "Rh", "Rh", "Rh", "Rh", "Rh", "Rh", "Rh", "Rh", "Rh", "Rh", "Rh", "Rh", "Rh", "Rh", "Rh", "Rh", "Rh", "Rh", "Rh", "Rh", "Rh", "Rh", "Rh", "Rh", "Rh", "Rh", "Rh", "Rh", "Rh", "Rh", "Rh", "Rh", "Rh", "Rh", "Rh", "Rh", "H"], "cell": [[8.060381, -2.686794, 0.0], [2.686794, 8.060381, 0.0], [0.0, 0.0, 19.503282]], "positions": [[8.09448, 2.698254, 15.787997], [2.660046, 2.705104, 15.787997], [2.68633, 5.357293, 15.787602], [8.064057, -2.671909, 15.535785], [8.068196, 0.046065, 15.787602], [9.418585, 4.050125, 17.604744], [4.037371, 4.032557, 17.605834], [6.717156, 1.370801, 17.605834], [1.335942, 1.353233, 17.604744], [1.347073, 4.045076, 17.644158], [0.003676, 0.014885, 0.012848], [8.051456, 0.001902, 0.012408], [8.052547, 2.715114, 0.012541], [2.701979, 2.688244, 0.012541], [2.703069, 5.401455, 0.012408], [1.333194, 1.353589, 1.923872], [1.347073, 4.045076, 1.884067], [9.421333, 4.049768, 1.923872], [4.034206, 4.037163, 1.921977], [6.720321, 1.366194, 1.921977], [2.646594, 2.706758, 3.739071], [2.690299, 5.360225, 3.747496], [5.377263, 2.701679, 3.912251], [8.064227, 0.043132, 3.747496], [8.107932, 2.6966, 3.739071], [2.975368, 6.221278, 13.502383], [7.779157, -0.81792, 13.502383], [7.230862, 2.985115, 13.502385], [9.407454, 1.358282, 13.756061], [3.523663, 2.418242, 13.502385], [7.536908, 1.097187, 11.685499], [1.608182, 2.175387, 11.686125], [9.146344, 3.227971, 11.686125], [3.217619, 4.306171, 11.685499], [5.377263, 2.701679, 11.647696], [9.407454, 1.358282, 9.776121], [3.479226, 2.429098, 9.77315], [2.961139, 6.177253, 9.775472], [7.793386, -0.773895, 9.775472], [7.275299, 2.974259, 9.77315], [3.209478, 4.310403, 7.86542], [8.064057, -2.671909, 7.902946], [7.545049, 1.092955, 7.86542], [1.609008, 2.170819, 7.866248], [9.145518, 3.232539, 7.866248], [7.78917, -0.820256, 6.04114], [7.266118, 2.992569, 6.040872], [9.407454, 1.358282, 5.777952], [3.488408, 2.410789, 6.040872], [2.965355, 6.223613, 6.04114], [2.721649, 0.010746, 15.787602], [8.032876, 5.392612, 15.787602], [5.373838, -0.015539, 15.787997], [5.377263, 2.701679, 15.536277], [5.380689, 5.418896, 15.787997], [4.046385, 1.361786, 17.605834], [6.725709, -1.339643, 17.604744], [4.028816, 6.743001, 17.604744], [6.70814, 4.041571, 17.605834], [4.033866, -1.328512, 17.644158], [5.377263, 2.701679, 0.012108], [5.363828, 5.376963, 0.012541], [2.677487, 0.027486, 0.012408], [8.07704, 5.375872, 0.012408], [5.390698, 0.026395, 0.012541], [6.712747, 4.044736, 1.921977], [4.033866, -1.328512, 1.884067], [4.041778, 1.358621, 1.921977], [6.725353, -1.342391, 1.923872], [4.029172, 6.745749, 1.923872], [8.035809, 5.388643, 3.747496], [5.372184, -0.028991, 3.739071], [8.064057, -2.671909, 4.002859], [5.382343, 5.432348, 3.739071], [2.718717, 0.014715, 3.747496], [5.6607, 0.84808, 13.502385], [5.093827, 4.555278, 13.502385], [1.857665, 0.299784, 13.502383], [4.033866, -1.328512, 13.756061], [8.896862, 5.103573, 13.502383], [4.850971, 6.47076, 11.686125], [6.981755, 4.861323, 11.685499], [3.772771, 0.542035, 11.685499], [5.903555, -1.067403, 11.686125], [8.064057, -2.671909, 11.647401], [4.033866, -1.328512, 9.776121], [8.852837, 5.117803, 9.775472], [5.649843, 0.803642, 9.77315], [5.104684, 4.599715, 9.77315], [1.901689, 0.285554, 9.775472], [5.908123, -1.066576, 7.866248], [5.377263, 2.701679, 7.917781], [4.846403, 6.469934, 7.866248], [6.985987, 4.869463, 7.86542], [3.768539, 0.533894, 7.86542], [5.086374, 4.590533, 6.040872], [1.855329, 0.289772, 6.04114], [4.033866, -1.328512, 5.777952], [8.899198, 5.113585, 6.04114], [5.668153, 0.812824, 6.040872], [5.377263, 2.701679, 5.709475]]}, "relaxed_by_dft_angstrom": {"symbols": ["Rh", "Rh", "Rh", "Rh", "Rh", "Rh", "Rh", "Rh", "Rh", "Rh", "Rh", "Rh", "Rh", "Rh", "Rh", "Rh", "Rh", "Rh", "Rh", "Rh", "Rh", "Rh", "Rh", "Rh", "Rh", "Rh", "Rh", "Rh", "Rh", "Rh", "Rh", "Rh", "Rh", "Rh", "Rh", "Rh", "Rh", "Rh", "Rh", "Rh", "Rh", "Rh", "Rh", "Rh", "Rh", "Rh", "Rh", "Rh", "Rh", "Rh", "Rh", "Rh", "Rh", "Rh", "Rh", "Rh", "Rh", "Rh", "Rh", "Rh", "Rh", "Rh", "Rh", "Rh", "Rh", "Rh", "Rh", "Rh", "Rh", "Rh", "Rh", "Rh", "Rh", "Rh", "Rh", "Rh", "Rh", "Rh", "Rh", "Rh", "Rh", "Rh", "Rh", "Rh", "Rh", "Rh", "Rh", "Rh", "Rh", "Rh", "Rh", "Rh", "Rh", "Rh", "Rh", "Rh", "Rh", "Rh", "Rh", "Rh", "H"], "cell": [[8.060381, -2.686794, 0.0], [2.686794, 8.060381, 0.0], [0.0, 0.0, 19.503282]], "positions": [[8.093398, 2.698698, 15.78825], [2.661128, 2.70466, 15.78825], [2.686297, 5.358235, 15.788557], [8.064057, -2.671909, 15.539236], [8.068229, 0.045122, 15.788557], [9.418515, 4.049552, 17.605333], [4.036668, 4.031732, 17.605726], [6.717858, 1.371626, 17.605726], [1.336012, 1.353806, 17.605333], [1.347073, 4.045076, 17.643978], [0.003676, 0.014885, 0.013044], [8.051271, 0.002026, 0.012363], [8.052663, 2.715435, 0.012495], [2.701863, 2.687922, 0.012495], [2.703255, 5.401331, 0.012363], [1.332651, 1.353631, 1.924559], [1.347073, 4.045076, 1.886371], [9.421875, 4.049726, 1.924559], [4.033846, 4.037835, 1.920171], [6.72068, 1.365522, 1.920171], [2.646678, 2.706916, 3.739529], [2.691552, 5.361744, 3.74945], [5.377263, 2.701679, 3.900964], [8.062974, 0.041614, 3.74945], [8.107848, 2.696441, 3.739529], [2.975628, 6.220146, 13.503443], [7.778898, -0.816789, 13.503443], [7.231907, 2.984079, 13.502821], [9.407454, 1.358282, 13.752452], [3.52262, 2.419279, 13.502821], [7.536673, 1.097552, 11.685044], [1.607856, 2.175727, 11.686643], [9.14667, 3.227631, 11.686643], [3.217853, 4.305806, 11.685044], [5.377263, 2.701679, 11.648692], [9.407454, 1.358282, 9.776017], [3.47933, 2.429317, 9.773483], [2.961875, 6.178487, 9.776295], [7.792651, -0.775129, 9.776295], [7.275196, 2.97404, 9.773483], [3.209166, 4.310146, 7.868184], [8.064057, -2.671909, 7.90136], [7.545361, 1.093211, 7.868184], [1.610881, 2.17028, 7.865527], [9.143645, 3.233078, 7.865527], [7.791841, -0.818222, 6.04344], [7.268607, 2.993165, 6.042137], [9.407454, 1.358282, 5.781017], [3.485919, 2.410193, 6.042137], [2.962685, 6.22158, 6.04344], [2.720706, 0.010713, 15.788557], [8.03382, 5.392644, 15.788557], [5.374282, -0.014456, 15.78825], [5.377263, 2.701679, 15.539464], [5.380244, 5.417814, 15.78825], [4.04721, 1.361084, 17.605726], [6.725136, -1.339573, 17.605333], [4.02939, 6.74293, 17.605333], [6.707316, 4.042273, 17.605726], [4.033866, -1.328512, 17.643978], [5.377263, 2.701679, 0.012487], [5.363506, 5.377079, 0.012495], [2.677611, 0.027671, 0.012363], [8.076915, 5.375686, 0.012363], [5.39102, 0.026279, 0.012495], [6.71342, 4.045096, 1.920171], [4.033866, -1.328512, 1.886371], [4.041107, 1.358262, 1.920171], [6.72531, -1.342933, 1.924559], [4.029216, 6.746291, 1.924559], [8.037328, 5.38739, 3.74945], [5.372025, -0.028907, 3.739529], [8.064057, -2.671909, 4.000789], [5.382501, 5.432264, 3.739529], [2.717198, 0.015968, 3.74945], [5.659663, 0.847035, 13.502821], [5.094863, 4.556322, 13.502821], [1.858796, 0.300044, 13.503443], [4.033866, -1.328512, 13.752452], [8.895731, 5.103314, 13.503443], [4.851311, 6.471086, 11.686643], [6.98139, 4.861089, 11.685044], [3.773136, 0.542269, 11.685044], [5.903215, -1.067728, 11.686643], [8.064057, -2.671909, 11.647855], [4.033866, -1.328512, 9.776017], [8.854071, 5.117066, 9.776295], [5.649625, 0.803746, 9.773483], [5.104902, 4.599611, 9.773483], [1.900455, 0.286291, 9.776295], [5.908662, -1.064703, 7.865527], [5.377263, 2.701679, 7.916868], [4.845864, 6.468061, 7.865527], [6.98573, 4.869776, 7.868184], [3.768796, 0.533581, 7.868184], [5.085777, 4.593023, 6.042137], [1.857362, 0.287101, 6.04344], [4.033866, -1.328512, 5.781017], [8.897164, 5.116257, 6.04344], [5.668749, 0.810335, 6.042137], [5.377263, 2.701679, 5.668853]]}}], "run_times": ["r²SCAN equation of state in the DFT code (1 atoms): 7 s on 16 vCPUs (AMD EPYC).", "vibrations with the learned potential PET-OMat (108 atoms): 112 s on 16 vCPUs (AMD EPYC).", "search for sites, and vibrations, with the learned potential PET-OMat, 4 runs (88 to 108 atoms): 121 to 217 s each on 16 vCPUs (Intel Xeon).", "r²SCAN relaxation, 15 runs (88 to 109 atoms): 40 to 629 s each on 16 vCPUs (AMD EPYC, Intel Xeon).", "search for the boundary's structure with the learned potential PET-OMat, 3 runs (88 to 100 atoms): 59 to 96 s each on 16 vCPUs (AMD EPYC)."]}